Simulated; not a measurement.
{"material": "Mn in Ta at 400 K", "family": "solutes at the grain boundaries of liners, plugs and other chip metals", "design": {"metal": "Ta", "solute": "Mn", "kelvin": 400}, "subject": "A solute's segregation to high-angle grain boundaries of a metal", "method": "The DFT code: r²SCAN with PAW at 420 eV and Gaussian smearing of 0.2 eV, extrapolated to none, with spin where the host is Co, and a starting spin on solutes that may keep one. One solute lies in a crystal of 96 to 128 atoms, or at one of three high-angle boundaries in a periodic bicrystal of 80 to 112. The learned potential PET-OMat (or PET-MAD, for Ti, and for O and F in Co, Mo and W) picks up to four sites at each, and DFT relaxes them. The boundaries' widths, the harmonic vibrations and the thermal expansion come from such a potential. White and Coghlan's isotherm combines the sites. Each energy is corrected, from DFT's stress, for the strain that the cell would release if the grain could swell or the boundary widen. The boundary's stiffness is the potential's.", "check_against_measurements": {"summary": "No usable free energy of one solute was found measured in any of these metals, so the checks are on others. On fourteen pairs in Cu, Ni, Al, Pt and Nb, the change between two solutes was 0.28 eV off, against 0.46 for predicting no change, and on ten in Fe it was 0.55 against 0.35, mostly since P and S were 1.1 and 0.7 eV too strong, with nearly every large change in the right direction. The measured values were about 0.6 of ours, so the error grows with the strength. Four pairs in hcp metals were checked, which is too few for a verdict. Ca and Y in Mg (−0.37 and −0.25 eV) were near the −0.32 and −0.27 that we derived from single boundaries' profiles (Mouhib 2024, whose own value from the peak is about −0.16, and Robson 2016). Co and Cr in Zr were too strong by 1.2 and 0.5 eV, against tracer diffusion's −0.07 and 0 (Corvalán Moya 2007), and the cause is unchecked. In an as-grown Ru film, which needn't be at equilibrium, one impurity that segregates in our calculation wasn't enriched at the boundaries (Wang and co-workers). Nothing checks the deepest site or the added volume, and the clean boundaries' energies, which the reports print, failed a check against hot metals, by threefold in W and Mo.", "properties": {"free energy of segregation to the boundaries": {"bar": "unchecked", "least_change_taken_as_resolved": "0.7 eV"}}, "failed": {"a clean boundary's energy": "an error in a change of 0.60 in the logarithm, against a bar of 0.30 and 0.50 for predicting no change"}}, "limits": "Three ordered boundaries stand for a polycrystal's. The sites fill independently, so solutes neither attract nor repel one another, beyond their own images 5 to 10 Å away. Whether the solute would dissolve or precipitate isn't tested. A site is set aside if the boundary rebuilds around it and stays so without the solute. In the small cell one grain can slide about 1 Å towards a solute. Such sites are kept, and their number is rough. A solute with no preference comes out near −0.05 eV, since the sites that are counted can make several monolayers. The boundaries in Ti, hcp Co and Au include twins or other boundaries of low energy, since some that are more general rebuild in the potential. r²SCAN in the DFT code gives hcp Co a fault of −75 mJ/m², against a measured 27 (Korner 1983), and magnetises Pd, which is held nonmagnetic here. The causes are unchecked. A solute with spin starts from one state in each cell, and no lower one is sought. In test cells of non-magnetic metals, of which only Cu's had a grain boundary, other starts lowered none by more than 0.13 eV, except Co in Au (0.7 eV). At the twist boundaries of Ti and hcp Co, the k-mesh lacks some of the cell's symmetry along its long axis, which the DFT code may warn of. The effect wasn't measured.", "values": [{"property": "volume that one dissolved atom adds", "value": -7.587, "unit": "Å³"}, {"property": "free energy of segregation to the boundaries", "value": -0.773, "unit": "eV"}, {"property": "segregation energy at the deepest site that was calculated", "value": -0.768, "unit": "eV"}], "free_energy_of_segregation_eV_by_kelvin": {"400": -0.773, "500": -0.787, "600": -0.802, "700": -0.818, "800": -0.835, "900": -0.851}, "report": "Ta is bcc here, with a = 3.305 Å and a bulk modulus of 202 GPa.\nIn the grain, Mn (in place of one Ta, 14 neighbours at 2.75–3.34 Å and the next at 4.66) changes the volume by -7.59 Å³, or -42% of one Ta atom's. The learned potential PET-OMat relaxed that cell, and r²SCAN relaxed it further.\nThe energy to move one Mn from the grain to each site, without vibrations, so that a negative one attracts it. The learned potential PET-OMat picked and first relaxed these sites, and r²SCAN in the DFT code relaxed them further wherever its forces asked for that. A site's number names a place in that clean boundary, and is the same for every solute in this metal. Its count can take in other sites that are nearly alike.\n  Σ11(332) tilt, clean 1.24 J/m² at 0 K:\n    -0.66 eV, counted as 15.6 sites/nm² (in place of one Ta, 0.1 Å from site 1, with like sites only 3.05 Å apart, 12 neighbours at 2.59–3.29 Å and the next at 4.35, +3.1 µB)\n    -0.24 eV, counted as 7.8 sites/nm² (interstitial, 10 neighbours at 2.26–3.17 Å and the next at 3.53)\n  Σ5(310) tilt, clean 1.55 J/m² at 0 K:\n    -0.76 eV, counted as 11.6 sites/nm² (interstitial, with like sites only 2.79 Å apart, 10 neighbours at 2.33–3.25 Å and the next at 3.99, +0.2 µB)\n    -0.46 eV, counted as 11.6 sites/nm² (in place of one Ta, 0.1 Å from site 2, 6 neighbours at 2.49–2.67 Å and the next at 3.02)\n    +0.12 eV, counted as 11.6 sites/nm² (in place of one Ta, 0.2 Å from site 3, 13 neighbours at 2.57–3.37 Å and the next at 4.04)\n  Σ5(210) tilt, clean 1.50 J/m² at 0 K:\n    -0.77 eV, counted as 4.1 sites/nm² (interstitial, 9 neighbours at 2.40–2.87 Å and the next at 3.33)\n    -0.67 eV, counted as 4.1 sites/nm² (in place of one Ta, 0.1 Å from site 2, 12 neighbours at 2.65–3.29 Å and the next at 4.40, +3.0 µB)\n    -0.50 eV, counted as 8.2 sites/nm² (in place of one Ta, 0.2 Å from site 4, 12 neighbours at 2.53–3.31 Å and the next at 3.83)\nTo the three boundaries together, at 400 K and a quarter of a monolayer, the free energy of segregation is -0.77 eV. It would be -0.72 without the vibrations and thermal expansion, which are the learned potential's, on the structures that it relaxed.", "cells": [{"cell": "clean grain", "k_mesh": [4, 4, 4], "energy_eV": -1272872.4726593425, "stress_GPa": [[-0.051, 0.0, -0.0], [0.0, -0.051, 0.0], [-0.0, 0.0, -0.051]], "total_site_moment_bohr_magnetons": 0.0, "start_made_by": "the ideal lattice", "start_angstrom": {"symbols": ["Ta", "Ta", "Ta", "Ta", "Ta", "Ta", "Ta", "Ta", "Ta", "Ta", "Ta", "Ta", "Ta", "Ta", "Ta", "Ta", "Ta", "Ta", "Ta", "Ta", "Ta", "Ta", "Ta", "Ta", "Ta", "Ta", "Ta", "Ta", "Ta", "Ta", "Ta", "Ta", "Ta", "Ta", "Ta", "Ta", "Ta", "Ta", "Ta", "Ta", "Ta", "Ta", "Ta", "Ta", "Ta", "Ta", "Ta", "Ta", "Ta", "Ta", "Ta", "Ta", "Ta", "Ta", "Ta", "Ta", "Ta", "Ta", "Ta", "Ta", "Ta", "Ta", "Ta", "Ta", "Ta", "Ta", "Ta", "Ta", "Ta", "Ta", "Ta", "Ta", "Ta", "Ta", "Ta", "Ta", "Ta", "Ta", "Ta", "Ta", "Ta", "Ta", "Ta", "Ta", "Ta", "Ta", "Ta", "Ta", "Ta", "Ta", "Ta", "Ta", "Ta", "Ta", "Ta", "Ta", "Ta", "Ta", "Ta", "Ta", "Ta", "Ta", "Ta", "Ta", "Ta", "Ta", "Ta", "Ta", "Ta", "Ta", "Ta", "Ta", "Ta", "Ta", "Ta", "Ta", "Ta", "Ta", "Ta", "Ta", "Ta", "Ta", "Ta", "Ta", "Ta", "Ta", "Ta", "Ta"], "cell": [[13.2208, 0.0, 0.0], [0.0, 13.2208, 0.0], [0.0, 0.0, 13.2208]], "positions": [[0.0, 0.0, 0.0], [1.6526, 1.6526, 1.6526], [0.0, 0.0, 3.3052], [1.6526, 1.6526, 4.9578], [0.0, 0.0, 6.6104], [1.6526, 1.6526, 8.263], [0.0, 0.0, 9.9156], [1.6526, 1.6526, 11.5682], [0.0, 3.3052, 0.0], [1.6526, 4.9578, 1.6526], [0.0, 3.3052, 3.3052], [1.6526, 4.9578, 4.9578], [0.0, 3.3052, 6.6104], [1.6526, 4.9578, 8.263], [0.0, 3.3052, 9.9156], [1.6526, 4.9578, 11.5682], [0.0, 6.6104, 0.0], [1.6526, 8.263, 1.6526], [0.0, 6.6104, 3.3052], [1.6526, 8.263, 4.9578], [0.0, 6.6104, 6.6104], [1.6526, 8.263, 8.263], [0.0, 6.6104, 9.9156], [1.6526, 8.263, 11.5682], [0.0, 9.9156, 0.0], [1.6526, 11.5682, 1.6526], [0.0, 9.9156, 3.3052], [1.6526, 11.5682, 4.9578], [0.0, 9.9156, 6.6104], [1.6526, 11.5682, 8.263], [0.0, 9.9156, 9.9156], [1.6526, 11.5682, 11.5682], [3.3052, 0.0, 0.0], [4.9578, 1.6526, 1.6526], [3.3052, 0.0, 3.3052], [4.9578, 1.6526, 4.9578], [3.3052, 0.0, 6.6104], [4.9578, 1.6526, 8.263], [3.3052, 0.0, 9.9156], [4.9578, 1.6526, 11.5682], [3.3052, 3.3052, 0.0], [4.9578, 4.9578, 1.6526], [3.3052, 3.3052, 3.3052], [4.9578, 4.9578, 4.9578], [3.3052, 3.3052, 6.6104], [4.9578, 4.9578, 8.263], [3.3052, 3.3052, 9.9156], [4.9578, 4.9578, 11.5682], [3.3052, 6.6104, 0.0], [4.9578, 8.263, 1.6526], [3.3052, 6.6104, 3.3052], [4.9578, 8.263, 4.9578], [3.3052, 6.6104, 6.6104], [4.9578, 8.263, 8.263], [3.3052, 6.6104, 9.9156], [4.9578, 8.263, 11.5682], [3.3052, 9.9156, 0.0], [4.9578, 11.5682, 1.6526], [3.3052, 9.9156, 3.3052], [4.9578, 11.5682, 4.9578], [3.3052, 9.9156, 6.6104], [4.9578, 11.5682, 8.263], [3.3052, 9.9156, 9.9156], [4.9578, 11.5682, 11.5682], [6.6104, 0.0, 0.0], [8.263, 1.6526, 1.6526], [6.6104, 0.0, 3.3052], [8.263, 1.6526, 4.9578], [6.6104, 0.0, 6.6104], [8.263, 1.6526, 8.263], [6.6104, 0.0, 9.9156], [8.263, 1.6526, 11.5682], [6.6104, 3.3052, 0.0], [8.263, 4.9578, 1.6526], [6.6104, 3.3052, 3.3052], [8.263, 4.9578, 4.9578], [6.6104, 3.3052, 6.6104], [8.263, 4.9578, 8.263], [6.6104, 3.3052, 9.9156], [8.263, 4.9578, 11.5682], [6.6104, 6.6104, 0.0], [8.263, 8.263, 1.6526], [6.6104, 6.6104, 3.3052], [8.263, 8.263, 4.9578], [6.6104, 6.6104, 6.6104], [8.263, 8.263, 8.263], [6.6104, 6.6104, 9.9156], [8.263, 8.263, 11.5682], [6.6104, 9.9156, 0.0], [8.263, 11.5682, 1.6526], [6.6104, 9.9156, 3.3052], [8.263, 11.5682, 4.9578], [6.6104, 9.9156, 6.6104], [8.263, 11.5682, 8.263], [6.6104, 9.9156, 9.9156], [8.263, 11.5682, 11.5682], [9.9156, 0.0, 0.0], [11.5682, 1.6526, 1.6526], [9.9156, 0.0, 3.3052], [11.5682, 1.6526, 4.9578], [9.9156, 0.0, 6.6104], [11.5682, 1.6526, 8.263], [9.9156, 0.0, 9.9156], [11.5682, 1.6526, 11.5682], [9.9156, 3.3052, 0.0], [11.5682, 4.9578, 1.6526], [9.9156, 3.3052, 3.3052], [11.5682, 4.9578, 4.9578], [9.9156, 3.3052, 6.6104], [11.5682, 4.9578, 8.263], [9.9156, 3.3052, 9.9156], [11.5682, 4.9578, 11.5682], [9.9156, 6.6104, 0.0], [11.5682, 8.263, 1.6526], [9.9156, 6.6104, 3.3052], [11.5682, 8.263, 4.9578], [9.9156, 6.6104, 6.6104], [11.5682, 8.263, 8.263], [9.9156, 6.6104, 9.9156], [11.5682, 8.263, 11.5682], [9.9156, 9.9156, 0.0], [11.5682, 11.5682, 1.6526], [9.9156, 9.9156, 3.3052], [11.5682, 11.5682, 4.9578], [9.9156, 9.9156, 6.6104], [11.5682, 11.5682, 8.263], [9.9156, 9.9156, 9.9156], [11.5682, 11.5682, 11.5682]]}, "relaxed_by_dft_angstrom": {"symbols": ["Ta", "Ta", "Ta", "Ta", "Ta", "Ta", "Ta", "Ta", "Ta", "Ta", "Ta", "Ta", "Ta", "Ta", "Ta", "Ta", "Ta", "Ta", "Ta", "Ta", "Ta", "Ta", "Ta", "Ta", "Ta", "Ta", "Ta", "Ta", "Ta", "Ta", "Ta", "Ta", "Ta", "Ta", "Ta", "Ta", "Ta", "Ta", "Ta", "Ta", "Ta", "Ta", "Ta", "Ta", "Ta", "Ta", "Ta", "Ta", "Ta", "Ta", "Ta", "Ta", "Ta", "Ta", "Ta", "Ta", "Ta", "Ta", "Ta", "Ta", "Ta", "Ta", "Ta", "Ta", "Ta", "Ta", "Ta", "Ta", "Ta", "Ta", "Ta", "Ta", "Ta", "Ta", "Ta", "Ta", "Ta", "Ta", "Ta", "Ta", "Ta", "Ta", "Ta", "Ta", "Ta", "Ta", "Ta", "Ta", "Ta", "Ta", "Ta", "Ta", "Ta", "Ta", "Ta", "Ta", "Ta", "Ta", "Ta", "Ta", "Ta", "Ta", "Ta", "Ta", "Ta", "Ta", "Ta", "Ta", "Ta", "Ta", "Ta", "Ta", "Ta", "Ta", "Ta", "Ta", "Ta", "Ta", "Ta", "Ta", "Ta", "Ta", "Ta", "Ta", "Ta", "Ta", "Ta", "Ta"], "cell": [[13.2208, 0.0, 0.0], [0.0, 13.2208, 0.0], [0.0, 0.0, 13.2208]], "positions": [[-0.0, -0.0, -0.0], [1.6526, 1.6526, 1.6526], [-0.0, -0.0, 3.3052], [1.6526, 1.6526, 4.9578], [-0.0, -0.0, 6.6104], [1.6526, 1.6526, 8.263], [-0.0, -0.0, 9.9156], [1.6526, 1.6526, 11.5682], [-0.0, 3.3052, -0.0], [1.6526, 4.9578, 1.6526], [-0.0, 3.3052, 3.3052], [1.6526, 4.9578, 4.9578], [-0.0, 3.3052, 6.6104], [1.6526, 4.9578, 8.263], [-0.0, 3.3052, 9.9156], [1.6526, 4.9578, 11.5682], [-0.0, 6.6104, -0.0], [1.6526, 8.263, 1.6526], [-0.0, 6.6104, 3.3052], [1.6526, 8.263, 4.9578], [-0.0, 6.6104, 6.6104], [1.6526, 8.263, 8.263], [-0.0, 6.6104, 9.9156], [1.6526, 8.263, 11.5682], [-0.0, 9.9156, -0.0], [1.6526, 11.5682, 1.6526], [-0.0, 9.9156, 3.3052], [1.6526, 11.5682, 4.9578], [-0.0, 9.9156, 6.6104], [1.6526, 11.5682, 8.263], [-0.0, 9.9156, 9.9156], [1.6526, 11.5682, 11.5682], [3.3052, -0.0, -0.0], [4.9578, 1.6526, 1.6526], [3.3052, -0.0, 3.3052], [4.9578, 1.6526, 4.9578], [3.3052, -0.0, 6.6104], [4.9578, 1.6526, 8.263], [3.3052, -0.0, 9.9156], [4.9578, 1.6526, 11.5682], [3.3052, 3.3052, -0.0], [4.9578, 4.9578, 1.6526], [3.3052, 3.3052, 3.3052], [4.9578, 4.9578, 4.9578], [3.3052, 3.3052, 6.6104], [4.9578, 4.9578, 8.263], [3.3052, 3.3052, 9.9156], [4.9578, 4.9578, 11.5682], [3.3052, 6.6104, -0.0], [4.9578, 8.263, 1.6526], [3.3052, 6.6104, 3.3052], [4.9578, 8.263, 4.9578], [3.3052, 6.6104, 6.6104], [4.9578, 8.263, 8.263], [3.3052, 6.6104, 9.9156], [4.9578, 8.263, 11.5682], [3.3052, 9.9156, -0.0], [4.9578, 11.5682, 1.6526], [3.3052, 9.9156, 3.3052], [4.9578, 11.5682, 4.9578], [3.3052, 9.9156, 6.6104], [4.9578, 11.5682, 8.263], [3.3052, 9.9156, 9.9156], [4.9578, 11.5682, 11.5682], [6.6104, -0.0, -0.0], [8.263, 1.6526, 1.6526], [6.6104, -0.0, 3.3052], [8.263, 1.6526, 4.9578], [6.6104, -0.0, 6.6104], [8.263, 1.6526, 8.263], [6.6104, -0.0, 9.9156], [8.263, 1.6526, 11.5682], [6.6104, 3.3052, -0.0], [8.263, 4.9578, 1.6526], [6.6104, 3.3052, 3.3052], [8.263, 4.9578, 4.9578], [6.6104, 3.3052, 6.6104], [8.263, 4.9578, 8.263], [6.6104, 3.3052, 9.9156], [8.263, 4.9578, 11.5682], [6.6104, 6.6104, -0.0], [8.263, 8.263, 1.6526], [6.6104, 6.6104, 3.3052], [8.263, 8.263, 4.9578], [6.6104, 6.6104, 6.6104], [8.263, 8.263, 8.263], [6.6104, 6.6104, 9.9156], [8.263, 8.263, 11.5682], [6.6104, 9.9156, -0.0], [8.263, 11.5682, 1.6526], [6.6104, 9.9156, 3.3052], [8.263, 11.5682, 4.9578], [6.6104, 9.9156, 6.6104], [8.263, 11.5682, 8.263], [6.6104, 9.9156, 9.9156], [8.263, 11.5682, 11.5682], [9.9156, -0.0, -0.0], [11.5682, 1.6526, 1.6526], [9.9156, -0.0, 3.3052], [11.5682, 1.6526, 4.9578], [9.9156, -0.0, 6.6104], [11.5682, 1.6526, 8.263], [9.9156, -0.0, 9.9156], [11.5682, 1.6526, 11.5682], [9.9156, 3.3052, -0.0], [11.5682, 4.9578, 1.6526], [9.9156, 3.3052, 3.3052], [11.5682, 4.9578, 4.9578], [9.9156, 3.3052, 6.6104], [11.5682, 4.9578, 8.263], [9.9156, 3.3052, 9.9156], [11.5682, 4.9578, 11.5682], [9.9156, 6.6104, -0.0], [11.5682, 8.263, 1.6526], [9.9156, 6.6104, 3.3052], [11.5682, 8.263, 4.9578], [9.9156, 6.6104, 6.6104], [11.5682, 8.263, 8.263], [9.9156, 6.6104, 9.9156], [11.5682, 8.263, 11.5682], [9.9156, 9.9156, -0.0], [11.5682, 11.5682, 1.6526], [9.9156, 9.9156, 3.3052], [11.5682, 11.5682, 4.9578], [9.9156, 9.9156, 6.6104], [11.5682, 11.5682, 8.263], [9.9156, 9.9156, 9.9156], [11.5682, 11.5682, 11.5682]]}}, {"cell": "grain with one Mn", "site": "in place of one Ta, 14 neighbours at 2.75–3.34 Å and the next at 4.66", "energy_from_the_grain_eV": 0.0, "dft_version": "0.2.0", "k_mesh": [4, 4, 4], "energy_eV": -1266831.8064206976, "stress_GPa": [[0.6132, -0.0, -0.0], [-0.0, 0.6132, -0.0], [-0.0, -0.0, 0.6132]], "total_site_moment_bohr_magnetons": 0.0, "start_made_by": "relaxation in the learned potential PET-OMat", "start_angstrom": {"symbols": ["Mn", "Ta", "Ta", "Ta", "Ta", "Ta", "Ta", "Ta", "Ta", "Ta", "Ta", "Ta", "Ta", "Ta", "Ta", "Ta", "Ta", "Ta", "Ta", "Ta", "Ta", "Ta", "Ta", "Ta", "Ta", "Ta", "Ta", "Ta", "Ta", "Ta", "Ta", "Ta", "Ta", "Ta", "Ta", "Ta", "Ta", "Ta", "Ta", "Ta", "Ta", "Ta", "Ta", "Ta", "Ta", "Ta", "Ta", "Ta", "Ta", "Ta", "Ta", "Ta", "Ta", "Ta", "Ta", "Ta", "Ta", "Ta", "Ta", "Ta", "Ta", "Ta", "Ta", "Ta", "Ta", "Ta", "Ta", "Ta", "Ta", "Ta", "Ta", "Ta", "Ta", "Ta", "Ta", "Ta", "Ta", "Ta", "Ta", "Ta", "Ta", "Ta", "Ta", "Ta", "Ta", "Ta", "Ta", "Ta", "Ta", "Ta", "Ta", "Ta", "Ta", "Ta", "Ta", "Ta", "Ta", "Ta", "Ta", "Ta", "Ta", "Ta", "Ta", "Ta", "Ta", "Ta", "Ta", "Ta", "Ta", "Ta", "Ta", "Ta", "Ta", "Ta", "Ta", "Ta", "Ta", "Ta", "Ta", "Ta", "Ta", "Ta", "Ta", "Ta", "Ta", "Ta", "Ta", "Ta"], "cell": [[13.2208, 0.0, 0.0], [0.0, 13.2208, 0.0], [0.0, 0.0, 13.2208]], "positions": [[0.000457, 0.001355, 0.004553], [1.591774, 1.592672, 1.59587], [0.000457, 0.001355, 3.335697], [1.655107, 1.656005, 4.950408], [0.000457, 0.001355, 6.614953], [1.655107, 1.656005, 8.279497], [0.000457, 0.001355, 9.894208], [1.591774, 1.592672, 11.634036], [0.000457, 3.3325, 0.004553], [1.655107, 4.947211, 1.659203], [0.000457, 3.295966, 3.299163], [1.652761, 4.958022, 4.961219], [0.000457, 3.299995, 6.614953], [1.652761, 4.958022, 8.268686], [0.000457, 3.295966, 9.930742], [1.655107, 4.947211, 11.570703], [0.000457, 6.611755, 0.004553], [1.655107, 8.2763, 1.659203], [0.000457, 6.611755, 3.303193], [1.652761, 8.265489, 4.961219], [0.000457, 6.611755, 6.614953], [1.652761, 8.265489, 8.268686], [0.000457, 6.611755, 9.926713], [1.655107, 8.2763, 11.570703], [0.000457, 9.891011, 0.004553], [1.591774, 11.630838, 1.59587], [0.000457, 9.927545, 3.299163], [1.655107, 11.567505, 4.950408], [0.000457, 9.923515, 6.614953], [1.655107, 11.567505, 8.279497], [0.000457, 9.927545, 9.930742], [1.591774, 11.630838, 11.634036], [3.331602, 0.001355, 0.004553], [4.946313, 1.656005, 1.659203], [3.295068, 0.001355, 3.299163], [4.957124, 1.653659, 4.961219], [3.299097, 0.001355, 6.614953], [4.957124, 1.653659, 8.268686], [3.295068, 0.001355, 9.930742], [4.946313, 1.656005, 11.570703], [3.295068, 3.295966, 0.004553], [4.957124, 4.958022, 1.656857], [3.292661, 3.293559, 3.296756], [4.956724, 4.957622, 4.960819], [3.303473, 3.304371, 6.614953], [4.956724, 4.957622, 8.269086], [3.292661, 3.293559, 9.933149], [4.957124, 4.958022, 11.573049], [3.299097, 6.611755, 0.004553], [4.957124, 8.265489, 1.656857], [3.303473, 6.611755, 3.307568], [4.956724, 8.265889, 4.960819], [3.308974, 6.611755, 6.614953], [4.956724, 8.265889, 8.269086], [3.303473, 6.611755, 9.922337], [4.957124, 8.265489, 11.573049], [3.295068, 9.927545, 0.004553], [4.946313, 11.567505, 1.659203], [3.292661, 9.929952, 3.296756], [4.957124, 11.569852, 4.961219], [3.303473, 9.91914, 6.614953], [4.957124, 11.569852, 8.268686], [3.292661, 9.929952, 9.933149], [4.946313, 11.567505, 11.570703], [6.610857, 0.001355, 0.004553], [8.275401, 1.656005, 1.659203], [6.610857, 0.001355, 3.303193], [8.264591, 1.653659, 4.961219], [6.610857, 0.001355, 6.614953], [8.264591, 1.653659, 8.268686], [6.610857, 0.001355, 9.926713], [8.275401, 1.656005, 11.570703], [6.610857, 3.299995, 0.004553], [8.264591, 4.958022, 1.656857], [6.610857, 3.304371, 3.307568], [8.26499, 4.957622, 4.960819], [6.610857, 3.309872, 6.614953], [8.26499, 4.957622, 8.269086], [6.610857, 3.304371, 9.922337], [8.264591, 4.958022, 11.573049], [6.610857, 6.611755, 0.004553], [8.264591, 8.265489, 1.656857], [6.610857, 6.611755, 3.313069], [8.26499, 8.265889, 4.960819], [6.610857, 6.611755, 6.614953], [8.26499, 8.265889, 8.269086], [6.610857, 6.611755, 9.916836], [8.264591, 8.265489, 11.573049], [6.610857, 9.923515, 0.004553], [8.275401, 11.567505, 1.659203], [6.610857, 9.91914, 3.307568], [8.264591, 11.569852, 4.961219], [6.610857, 9.913639, 6.614953], [8.264591, 11.569852, 8.268686], [6.610857, 9.91914, 9.922337], [8.275401, 11.567505, 11.570703], [9.890113, 0.001355, 0.004553], [11.62994, 1.592672, 1.59587], [9.926647, 0.001355, 3.299163], [11.566607, 1.656005, 4.950408], [9.922617, 0.001355, 6.614953], [11.566607, 1.656005, 8.279497], [9.926647, 0.001355, 9.930742], [11.62994, 1.592672, 11.634036], [9.926647, 3.295966, 0.004553], [11.566607, 4.947211, 1.659203], [9.929054, 3.293559, 3.296756], [11.568953, 4.958022, 4.961219], [9.918242, 3.304371, 6.614953], [11.568953, 4.958022, 8.268686], [9.929054, 3.293559, 9.933149], [11.566607, 4.947211, 11.570703], [9.922617, 6.611755, 0.004553], [11.566607, 8.2763, 1.659203], [9.918242, 6.611755, 3.307568], [11.568953, 8.265489, 4.961219], [9.912741, 6.611755, 6.614953], [11.568953, 8.265489, 8.268686], [9.918242, 6.611755, 9.922337], [11.566607, 8.2763, 11.570703], [9.926647, 9.927545, 0.004553], [11.62994, 11.630838, 1.59587], [9.929054, 9.929952, 3.296756], [11.566607, 11.567505, 4.950408], [9.918242, 9.91914, 6.614953], [11.566607, 11.567505, 8.279497], [9.929054, 9.929952, 9.933149], [11.62994, 11.630838, 11.634036]]}, "relaxed_by_dft_angstrom": {"symbols": ["Mn", "Ta", "Ta", "Ta", "Ta", "Ta", "Ta", "Ta", "Ta", "Ta", "Ta", "Ta", "Ta", "Ta", "Ta", "Ta", "Ta", "Ta", "Ta", "Ta", "Ta", "Ta", "Ta", "Ta", "Ta", "Ta", "Ta", "Ta", "Ta", "Ta", "Ta", "Ta", "Ta", "Ta", "Ta", "Ta", "Ta", "Ta", "Ta", "Ta", "Ta", "Ta", "Ta", "Ta", "Ta", "Ta", "Ta", "Ta", "Ta", "Ta", "Ta", "Ta", "Ta", "Ta", "Ta", "Ta", "Ta", "Ta", "Ta", "Ta", "Ta", "Ta", "Ta", "Ta", "Ta", "Ta", "Ta", "Ta", "Ta", "Ta", "Ta", "Ta", "Ta", "Ta", "Ta", "Ta", "Ta", "Ta", "Ta", "Ta", "Ta", "Ta", "Ta", "Ta", "Ta", "Ta", "Ta", "Ta", "Ta", "Ta", "Ta", "Ta", "Ta", "Ta", "Ta", "Ta", "Ta", "Ta", "Ta", "Ta", "Ta", "Ta", "Ta", "Ta", "Ta", "Ta", "Ta", "Ta", "Ta", "Ta", "Ta", "Ta", "Ta", "Ta", "Ta", "Ta", "Ta", "Ta", "Ta", "Ta", "Ta", "Ta", "Ta", "Ta", "Ta", "Ta", "Ta", "Ta"], "cell": [[13.2208, 0.0, 0.0], [0.0, 13.2208, 0.0], [0.0, 0.0, 13.2208]], "positions": [[0.000457, 0.001355, 0.004553], [1.586574, 1.587472, 1.59067], [0.000457, 0.001355, 3.342444], [1.653216, 1.654114, 4.950512], [0.000457, 0.001355, 6.614953], [1.653216, 1.654114, 8.279393], [0.000457, 0.001355, 9.887462], [1.586574, 1.587472, 11.639236], [0.000457, 3.339246, 0.004553], [1.653216, 4.947315, 1.657312], [0.000457, 3.293836, 3.297034], [1.653448, 4.95553, 4.958728], [0.000457, 3.29877, 6.614953], [1.653448, 4.95553, 8.271178], [0.000457, 3.293836, 9.932872], [1.653216, 4.947315, 11.572594], [0.000457, 6.611755, 0.004553], [1.653216, 8.276196, 1.657312], [0.000457, 6.611755, 3.301968], [1.653448, 8.26798, 4.958728], [0.000457, 6.611755, 6.614953], [1.653448, 8.26798, 8.271178], [0.000457, 6.611755, 9.927938], [1.653216, 8.276196, 11.572594], [0.000457, 9.884264, 0.004553], [1.586574, 11.636038, 1.59067], [0.000457, 9.929674, 3.297034], [1.653216, 11.569397, 4.950512], [0.000457, 9.92474, 6.614953], [1.653216, 11.569397, 8.279393], [0.000457, 9.929674, 9.932872], [1.586574, 11.636038, 11.639236], [3.338348, 0.001355, 0.004553], [4.946417, 1.654114, 1.657312], [3.292938, 0.001355, 3.297034], [4.954632, 1.654346, 4.958728], [3.297872, 0.001355, 6.614953], [4.954632, 1.654346, 8.271178], [3.292938, 0.001355, 9.932872], [4.946417, 1.654114, 11.572594], [3.292938, 3.293836, 0.004553], [4.954632, 4.95553, 1.657543], [3.289582, 3.29048, 3.293677], [4.95757, 4.958468, 4.961666], [3.301052, 3.30195, 6.614953], [4.95757, 4.958468, 8.26824], [3.289582, 3.29048, 9.936228], [4.954632, 4.95553, 11.572362], [3.297872, 6.611755, 0.004553], [4.954632, 8.26798, 1.657543], [3.301052, 6.611755, 3.305147], [4.95757, 8.265042, 4.961666], [3.302569, 6.611755, 6.614953], [4.95757, 8.265042, 8.26824], [3.301052, 6.611755, 9.924758], [4.954632, 8.26798, 11.572362], [3.292938, 9.929674, 0.004553], [4.946417, 11.569397, 1.657312], [3.289582, 9.933031, 3.293677], [4.954632, 11.569165, 4.958728], [3.301052, 9.921561, 6.614953], [4.954632, 11.569165, 8.271178], [3.289582, 9.933031, 9.936228], [4.946417, 11.569397, 11.572594], [6.610857, 0.001355, 0.004553], [8.275298, 1.654114, 1.657312], [6.610857, 0.001355, 3.301968], [8.267082, 1.654346, 4.958728], [6.610857, 0.001355, 6.614953], [8.267082, 1.654346, 8.271178], [6.610857, 0.001355, 9.927938], [8.275298, 1.654114, 11.572594], [6.610857, 3.29877, 0.004553], [8.267082, 4.95553, 1.657543], [6.610857, 3.30195, 3.305147], [8.264144, 4.958468, 4.961666], [6.610857, 3.303467, 6.614953], [8.264144, 4.958468, 8.26824], [6.610857, 3.30195, 9.924758], [8.267082, 4.95553, 11.572362], [6.610857, 6.611755, 0.004553], [8.267082, 8.26798, 1.657543], [6.610857, 6.611755, 3.306664], [8.264144, 8.265042, 4.961666], [6.610857, 6.611755, 6.614953], [8.264144, 8.265042, 8.26824], [6.610857, 6.611755, 9.923241], [8.267082, 8.26798, 11.572362], [6.610857, 9.92474, 0.004553], [8.275298, 11.569397, 1.657312], [6.610857, 9.921561, 3.305147], [8.267082, 11.569165, 4.958728], [6.610857, 9.920044, 6.614953], [8.267082, 11.569165, 8.271178], [6.610857, 9.921561, 9.924758], [8.275298, 11.569397, 11.572594], [9.883366, 0.001355, 0.004553], [11.63514, 1.587472, 1.59067], [9.928776, 0.001355, 3.297034], [11.568498, 1.654114, 4.950512], [9.923842, 0.001355, 6.614953], [11.568498, 1.654114, 8.279393], [9.928776, 0.001355, 9.932872], [11.63514, 1.587472, 11.639236], [9.928776, 3.293836, 0.004553], [11.568498, 4.947315, 1.657312], [9.932133, 3.29048, 3.293677], [11.568266, 4.95553, 4.958728], [9.920663, 3.30195, 6.614953], [11.568266, 4.95553, 8.271178], [9.932133, 3.29048, 9.936228], [11.568498, 4.947315, 11.572594], [9.923842, 6.611755, 0.004553], [11.568498, 8.276196, 1.657312], [9.920663, 6.611755, 3.305147], [11.568266, 8.26798, 4.958728], [9.919146, 6.611755, 6.614953], [11.568266, 8.26798, 8.271178], [9.920663, 6.611755, 9.924758], [11.568498, 8.276196, 11.572594], [9.928776, 9.929674, 0.004553], [11.63514, 11.636038, 1.59067], [9.932133, 9.933031, 3.293677], [11.568498, 11.569397, 4.950512], [9.920663, 9.921561, 6.614953], [11.568498, 11.569397, 8.279393], [9.932133, 9.933031, 9.936228], [11.63514, 11.636038, 11.639236]]}}, {"cell": "clean Σ11(332) tilt boundary", "k_mesh": [4, 6, 1], "energy_eV": -795537.3763485311, "stress_GPa": [[-1.1712, 0.0, -0.0], [0.0, -0.2354, -0.0], [-0.0, -0.0, 0.5971]], "total_site_moment_bohr_magnetons": 0.0, "start_made_by": "relaxation in the learned potential PET-OMat", "start_angstrom": {"symbols": ["Ta", "Ta", "Ta", "Ta", "Ta", "Ta", "Ta", "Ta", "Ta", "Ta", "Ta", "Ta", "Ta", "Ta", "Ta", "Ta", "Ta", "Ta", "Ta", "Ta", "Ta", "Ta", "Ta", "Ta", "Ta", "Ta", "Ta", "Ta", "Ta", "Ta", "Ta", "Ta", "Ta", "Ta", "Ta", "Ta", "Ta", "Ta", "Ta", "Ta", "Ta", "Ta", "Ta", "Ta", "Ta", "Ta", "Ta", "Ta", "Ta", "Ta", "Ta", "Ta", "Ta", "Ta", "Ta", "Ta", "Ta", "Ta", "Ta", "Ta", "Ta", "Ta", "Ta", "Ta", "Ta", "Ta", "Ta", "Ta", "Ta", "Ta", "Ta", "Ta", "Ta", "Ta", "Ta", "Ta", "Ta", "Ta", "Ta", "Ta"], "cell": [[9.348517, -0.0, 0.0], [0.0, 5.481054, 0.0], [0.0, 0.0, 28.438871]], "positions": [[5.85317, 3.288017, 21.998238], [8.190299, 1.697845, 22.157247], [5.85317, 0.303761, 23.309575], [8.190299, 4.204985, 23.75922], [5.85317, 2.772866, 24.645534], [8.190299, 1.244891, 25.220324], [5.85317, 5.255271, 26.006333], [8.190299, 3.755041, 26.669525], [5.85317, 2.259734, 27.398179], [8.190299, 0.774273, 28.089296], [1.178911, 4.753083, 0.368578], [3.51604, 3.267622, 1.059695], [1.178911, 1.772315, 1.788349], [3.51604, 0.272085, 2.45154], [1.178911, 4.282465, 3.23755], [3.51604, 2.75449, 3.81234], [1.178911, 1.322371, 4.698653], [3.51604, 5.223596, 5.148298], [1.178911, 3.829511, 6.300626], [3.51604, 2.239339, 6.459635], [5.85317, 0.54749, 20.679071], [3.51604, 4.438372, 20.520062], [5.85317, 3.044288, 19.367734], [3.51604, 1.464458, 18.918089], [5.85317, 0.032339, 18.031776], [3.51604, 3.985418, 17.456985], [5.85317, 2.514744, 16.670976], [3.51604, 1.014514, 16.007784], [5.85317, 5.000261, 15.27913], [3.51604, 3.5148, 14.588013], [5.85317, 2.012556, 13.86986], [3.51604, 0.527095, 13.178743], [5.85317, 4.512842, 12.450089], [3.51604, 3.012612, 11.786898], [5.85317, 1.541938, 11.000888], [3.51604, 5.495017, 10.426098], [5.85317, 4.062898, 9.539785], [3.51604, 2.483068, 9.09014], [5.85317, 1.088984, 7.937812], [3.51604, 4.979866, 7.778803], [1.178911, 3.288017, 21.998238], [3.51604, 1.697845, 22.157247], [1.178911, 0.303761, 23.309575], [3.51604, 4.204985, 23.75922], [1.178911, 2.772866, 24.645534], [3.51604, 1.244891, 25.220324], [1.178911, 5.255271, 26.006333], [3.51604, 3.755041, 26.669525], [1.178911, 2.259734, 27.398179], [3.51604, 0.774273, 28.089296], [5.85317, 4.753083, 0.368578], [8.190299, 3.267622, 1.059695], [5.85317, 1.772315, 1.788349], [8.190299, 0.272085, 2.45154], [5.85317, 4.282465, 3.23755], [8.190299, 2.75449, 3.81234], [5.85317, 1.322371, 4.698653], [8.190299, 5.223596, 5.148298], [5.85317, 3.829511, 6.300626], [8.190299, 2.239339, 6.459635], [1.178911, 0.54749, 20.679071], [8.190299, 4.438372, 20.520062], [1.178911, 3.044288, 19.367734], [8.190299, 1.464458, 18.918089], [1.178911, 0.032339, 18.031776], [8.190299, 3.985418, 17.456985], [1.178911, 2.514744, 16.670976], [8.190299, 1.014514, 16.007784], [1.178911, 5.000261, 15.27913], [8.190299, 3.5148, 14.588013], [1.178911, 2.012556, 13.86986], [8.190299, 0.527095, 13.178743], [1.178911, 4.512842, 12.450089], [8.190299, 3.012612, 11.786898], [1.178911, 1.541938, 11.000888], [8.190299, 5.495017, 10.426098], [1.178911, 4.062898, 9.539785], [8.190299, 2.483068, 9.09014], [1.178911, 1.088984, 7.937812], [8.190299, 4.979866, 7.778803]]}, "relaxed_by_dft_angstrom": {"symbols": ["Ta", "Ta", "Ta", "Ta", "Ta", "Ta", "Ta", "Ta", "Ta", "Ta", "Ta", "Ta", "Ta", "Ta", "Ta", "Ta", "Ta", "Ta", "Ta", "Ta", "Ta", "Ta", "Ta", "Ta", "Ta", "Ta", "Ta", "Ta", "Ta", "Ta", "Ta", "Ta", "Ta", "Ta", "Ta", "Ta", "Ta", "Ta", "Ta", "Ta", "Ta", "Ta", "Ta", "Ta", "Ta", "Ta", "Ta", "Ta", "Ta", "Ta", "Ta", "Ta", "Ta", "Ta", "Ta", "Ta", "Ta", "Ta", "Ta", "Ta", "Ta", "Ta", "Ta", "Ta", "Ta", "Ta", "Ta", "Ta", "Ta", "Ta", "Ta", "Ta", "Ta", "Ta", "Ta", "Ta", "Ta", "Ta", "Ta", "Ta"], "cell": [[9.348517, 0.0, 0.0], [0.0, 5.481054, 0.0], [0.0, 0.0, 28.438871]], "positions": [[5.85317, 3.276907, 22.007312], [8.190299, 1.690925, 22.125969], [5.85317, 0.286751, 23.280063], [8.190299, 4.209502, 23.778379], [5.85317, 2.76092, 24.634595], [8.190299, 1.24872, 25.24678], [5.85317, 5.25203, 25.992654], [8.190299, 3.761861, 26.69059], [5.85317, 2.259478, 27.392755], [8.190299, 0.776285, 28.102519], [1.178911, 4.751072, 0.355355], [3.51604, 3.267878, 1.065118], [1.178911, 1.765496, 1.767283], [3.51604, 0.275326, 2.46522], [1.178911, 4.278636, 3.211094], [3.51604, 2.766436, 3.823278], [1.178911, 1.317854, 4.679494], [3.51604, 5.240605, 5.17781], [1.178911, 3.836431, 6.331905], [3.51604, 2.250449, 6.450561], [5.85317, 0.53638, 20.669997], [3.51604, 4.431452, 20.55134], [5.85317, 3.027278, 19.397246], [3.51604, 1.468975, 18.89893], [5.85317, 0.020393, 18.042714], [3.51604, 3.989247, 17.430529], [5.85317, 2.511503, 16.684655], [3.51604, 1.021334, 15.986719], [5.85317, 5.000005, 15.284554], [3.51604, 3.516812, 14.57479], [5.85317, 2.010545, 13.883083], [3.51604, 0.527351, 13.17332], [5.85317, 4.506023, 12.471155], [3.51604, 3.015853, 11.773218], [5.85317, 1.538109, 11.027344], [3.51604, 5.506963, 10.41516], [5.85317, 4.058381, 9.558944], [3.51604, 2.500078, 9.060628], [5.85317, 1.095904, 7.906533], [3.51604, 4.990976, 7.787877], [1.178911, 3.276907, 22.007312], [3.51604, 1.690925, 22.125969], [1.178911, 0.286751, 23.280063], [3.51604, 4.209502, 23.778379], [1.178911, 2.76092, 24.634595], [3.51604, 1.24872, 25.24678], [1.178911, 5.25203, 25.992654], [3.51604, 3.761861, 26.69059], [1.178911, 2.259478, 27.392755], [3.51604, 0.776285, 28.102519], [5.85317, 4.751072, 0.355355], [8.190299, 3.267878, 1.065118], [5.85317, 1.765496, 1.767283], [8.190299, 0.275326, 2.46522], [5.85317, 4.278636, 3.211094], [8.190299, 2.766436, 3.823278], [5.85317, 1.317854, 4.679494], [8.190299, 5.240605, 5.17781], [5.85317, 3.836431, 6.331905], [8.190299, 2.250449, 6.450561], [1.178911, 0.53638, 20.669997], [8.190299, 4.431452, 20.55134], [1.178911, 3.027278, 19.397246], [8.190299, 1.468975, 18.89893], [1.178911, 0.020393, 18.042714], [8.190299, 3.989247, 17.430529], [1.178911, 2.511503, 16.684655], [8.190299, 1.021334, 15.986719], [1.178911, 5.000005, 15.284554], [8.190299, 3.516812, 14.57479], [1.178911, 2.010545, 13.883083], [8.190299, 0.527351, 13.17332], [1.178911, 4.506023, 12.471155], [8.190299, 3.015853, 11.773218], [1.178911, 1.538109, 11.027344], [8.190299, 5.506963, 10.41516], [1.178911, 4.058381, 9.558944], [8.190299, 2.500078, 9.060628], [1.178911, 1.095904, 7.906533], [8.190299, 4.990976, 7.787877]]}}, {"cell": "Σ11(332) tilt boundary with one Mn", "site": "in place of one Ta, 0.1 Å from site 1, with like sites only 3.05 Å apart, 12 neighbours at 2.59–3.29 Å and the next at 4.35, +3.1 µB", "energy_from_the_grain_eV": -0.665, "dft_version": "0.2.0", "k_mesh": [4, 6, 1], "energy_eV": -789497.376499248, "stress_GPa": [[-0.4082, -0.0, -0.0], [-0.0, 0.5284, -0.1226], [-0.0, -0.1226, 1.4731]], "total_site_moment_bohr_magnetons": 2.77, "start_made_by": "relaxation in the learned potential PET-OMat", "start_angstrom": {"symbols": ["Ta", "Ta", "Ta", "Ta", "Ta", "Ta", "Ta", "Ta", "Ta", "Ta", "Ta", "Ta", "Ta", "Ta", "Ta", "Ta", "Ta", "Ta", "Ta", "Ta", "Ta", "Ta", "Ta", "Ta", "Ta", "Ta", "Ta", "Ta", "Ta", "Ta", "Ta", "Ta", "Ta", "Ta", "Ta", "Ta", "Ta", "Ta", "Ta", "Ta", "Ta", "Ta", "Ta", "Ta", "Ta", "Ta", "Ta", "Ta", "Ta", "Ta", "Ta", "Ta", "Ta", "Ta", "Ta", "Ta", "Ta", "Ta", "Ta", "Mn", "Ta", "Ta", "Ta", "Ta", "Ta", "Ta", "Ta", "Ta", "Ta", "Ta", "Ta", "Ta", "Ta", "Ta", "Ta", "Ta", "Ta", "Ta", "Ta", "Ta"], "cell": [[9.348517, 0.0, 0.0], [0.0, 5.481054, 0.0], [0.0, 0.0, 28.438871]], "positions": [[5.856414, 3.256002, 22.002092], [8.193998, 1.666569, 22.177606], [5.857764, 0.251462, 23.280379], [8.193998, 4.178559, 23.811844], [5.857872, 2.724575, 24.647347], [8.193998, 1.218736, 25.280562], [5.859031, 5.216165, 26.014486], [8.193998, 3.728576, 26.727216], [5.860873, 2.223016, 27.426367], [8.193998, 0.742295, 28.145249], [1.176159, 4.713246, 0.396135], [3.519739, 3.225378, 1.096259], [1.169603, 1.731048, 1.815702], [3.519739, 0.229184, 2.496487], [1.170816, 4.235013, 3.267286], [3.519739, 2.703224, 3.832641], [1.181984, 1.269071, 4.733242], [3.519739, 5.167912, 5.191325], [1.014239, 3.725527, 6.409974], [3.519739, 2.227768, 6.430864], [5.856668, 0.568236, 20.658015], [3.519739, 4.457776, 20.585577], [5.857811, 3.071536, 19.381675], [3.519739, 1.503931, 18.903304], [5.858109, 0.061448, 18.025463], [3.519739, 4.02163, 17.423894], [5.858921, 2.550135, 16.664745], [3.519739, 1.056001, 15.972003], [5.859626, 5.038987, 15.262902], [3.519739, 3.553788, 14.553498], [5.862213, 2.050477, 13.856416], [3.519739, 0.565603, 13.151701], [5.86636, 4.542809, 12.442466], [3.519739, 3.056579, 11.743857], [5.869608, 1.582335, 10.999112], [3.519739, 5.553082, 10.387273], [5.868726, 4.090947, 9.53933], [3.519739, 2.523371, 9.025127], [5.865567, 1.130467, 7.892639], [3.519739, 4.99482, 7.783725], [1.183065, 3.256002, 22.002092], [3.519739, 1.663725, 22.181311], [1.181715, 0.251462, 23.280379], [3.519739, 4.1769, 23.810976], [1.181606, 2.724575, 24.647347], [3.519739, 1.215659, 25.280634], [1.180448, 5.216165, 26.014486], [3.519739, 3.726403, 26.722801], [1.178606, 2.223016, 27.426367], [3.519739, 0.73527, 28.133483], [5.863319, 4.713246, 0.396135], [8.193998, 3.226333, 1.124482], [5.869875, 1.731048, 1.815702], [8.193998, 0.234844, 2.518214], [5.868663, 4.235013, 3.267286], [8.193998, 2.734632, 3.976242], [5.857494, 1.269071, 4.733242], [8.193998, 5.292227, 5.206587], [6.025239, 3.725527, 6.409974], [8.193998, 2.308298, 6.399345], [1.182811, 0.568236, 20.658015], [8.193998, 4.459236, 20.585885], [1.181668, 3.071536, 19.381675], [8.193998, 1.504821, 18.901948], [1.181369, 0.061448, 18.025463], [8.193998, 4.023447, 17.420801], [1.180557, 2.550135, 16.664745], [8.193998, 1.05896, 15.96781], [1.179852, 5.038987, 15.262902], [8.193998, 3.557253, 14.542505], [1.177266, 2.050477, 13.856416], [8.193998, 0.575055, 13.131409], [1.173118, 4.542809, 12.442466], [8.193998, 3.055826, 11.696617], [1.16987, 1.582335, 10.999112], [8.193998, 5.571587, 10.352336], [1.170752, 4.090947, 9.53933], [8.193998, 2.568562, 8.841099], [1.173911, 1.130467, 7.892639], [8.193998, 5.109503, 7.760723]]}, "relaxed_by_dft_angstrom": {"symbols": ["Ta", "Ta", "Ta", "Ta", "Ta", "Ta", "Ta", "Ta", "Ta", "Ta", "Ta", "Ta", "Ta", "Ta", "Ta", "Ta", "Ta", "Ta", "Ta", "Ta", "Ta", "Ta", "Ta", "Ta", "Ta", "Ta", "Ta", "Ta", "Ta", "Ta", "Ta", "Ta", "Ta", "Ta", "Ta", "Ta", "Ta", "Ta", "Ta", "Ta", "Ta", "Ta", "Ta", "Ta", "Ta", "Ta", "Ta", "Ta", "Ta", "Ta", "Ta", "Ta", "Ta", "Ta", "Ta", "Ta", "Ta", "Ta", "Ta", "Mn", "Ta", "Ta", "Ta", "Ta", "Ta", "Ta", "Ta", "Ta", "Ta", "Ta", "Ta", "Ta", "Ta", "Ta", "Ta", "Ta", "Ta", "Ta", "Ta", "Ta"], "cell": [[9.348517, 0.0, 0.0], [0.0, 5.481054, 0.0], [0.0, 0.0, 28.438871]], "positions": [[5.854044, 3.273988, 22.010051], [8.193998, 1.688801, 22.142265], [5.85749, 0.27374, 23.286996], [8.193998, 4.193775, 23.800521], [5.85527, 2.743954, 24.646995], [8.193998, 1.233121, 25.265899], [5.857122, 5.232021, 26.011196], [8.193998, 3.743113, 26.711854], [5.855368, 2.23925, 27.418529], [8.193998, 0.755004, 28.119523], [1.182348, 4.72902, 0.385106], [3.519739, 3.242274, 1.101999], [1.178701, 1.745525, 1.812655], [3.519739, 0.245654, 2.494933], [1.171826, 4.2435, 3.262066], [3.519739, 2.726875, 3.853966], [1.163882, 1.283319, 4.744625], [3.519739, 5.21909, 5.188253], [1.104851, 3.794921, 6.364922], [3.519739, 2.311757, 6.467742], [5.854799, 0.551095, 20.670238], [3.519739, 4.442329, 20.55923], [5.8604, 3.046045, 19.392411], [3.519739, 1.486678, 18.899116], [5.856291, 0.040384, 18.036376], [3.519739, 4.008089, 17.422122], [5.857854, 2.5337, 16.674828], [3.519739, 1.045076, 15.977439], [5.860123, 5.025947, 15.271335], [3.519739, 3.543823, 14.562274], [5.861463, 2.041909, 13.864925], [3.519739, 0.556823, 13.157919], [5.863483, 4.537454, 12.450582], [3.519739, 3.043591, 11.763943], [5.864663, 1.568186, 10.999879], [3.519739, 5.529671, 10.404832], [5.872671, 4.076907, 9.535371], [3.519739, 2.52373, 9.063339], [5.888274, 1.136118, 7.922344], [3.519739, 5.049509, 7.781739], [1.185435, 3.273988, 22.010051], [3.519739, 1.6811, 22.158777], [1.181989, 0.27374, 23.286996], [3.519739, 4.195723, 23.802948], [1.184209, 2.743954, 24.646995], [3.519739, 1.232362, 25.274738], [1.182356, 5.232021, 26.011196], [3.519739, 3.743915, 26.718247], [1.18411, 2.23925, 27.418529], [3.519739, 0.75445, 28.135119], [5.85713, 4.72902, 0.385106], [8.193998, 3.239263, 1.092366], [5.860777, 1.745525, 1.812655], [8.193998, 0.246521, 2.484622], [5.867653, 4.2435, 3.262066], [8.193998, 2.720376, 3.85818], [5.875596, 1.283319, 4.744625], [8.193998, 5.190798, 5.148398], [5.934628, 3.794921, 6.364922], [8.193998, 2.148897, 6.403425], [1.184679, 0.551095, 20.670238], [8.193998, 4.444476, 20.570359], [1.179078, 3.046045, 19.392411], [8.193998, 1.481777, 18.898703], [1.183187, 0.040384, 18.036376], [8.193998, 4.006787, 17.424624], [1.181625, 2.5337, 16.674828], [8.193998, 1.046879, 15.975872], [1.179355, 5.025947, 15.271335], [8.193998, 3.549426, 14.557227], [1.178015, 2.041909, 13.864925], [8.193998, 0.562582, 13.145877], [1.175996, 4.537454, 12.450582], [8.193998, 3.046937, 11.727994], [1.174815, 1.568186, 10.999879], [8.193998, 5.555914, 10.360949], [1.166808, 4.076907, 9.535371], [8.193998, 2.539351, 8.95987], [1.151204, 1.136118, 7.922344], [8.193998, 5.028046, 7.746706]]}}, {"cell": "Σ11(332) tilt boundary with one Mn", "site": "interstitial, 10 neighbours at 2.26–3.17 Å and the next at 3.53", "energy_from_the_grain_eV": -0.238, "dft_version": "0.2.0", "k_mesh": [4, 6, 1], "energy_eV": -799441.1162167431, "stress_GPa": [[-1.9156, -0.0, -0.0], [-0.0, -1.2404, 0.2378], [-0.0, 0.2378, -2.4176]], "total_site_moment_bohr_magnetons": -0.0, "start_made_by": "relaxation in the learned potential PET-OMat", "start_angstrom": {"symbols": ["Ta", "Ta", "Ta", "Ta", "Ta", "Ta", "Ta", "Ta", "Ta", "Ta", "Ta", "Ta", "Ta", "Ta", "Ta", "Ta", "Ta", "Ta", "Ta", "Ta", "Ta", "Ta", "Ta", "Ta", "Ta", "Ta", "Ta", "Ta", "Ta", "Ta", "Ta", "Ta", "Ta", "Ta", "Ta", "Ta", "Ta", "Ta", "Ta", "Ta", "Ta", "Ta", "Ta", "Ta", "Ta", "Ta", "Ta", "Ta", "Ta", "Ta", "Ta", "Ta", "Ta", "Ta", "Ta", "Ta", "Ta", "Ta", "Ta", "Ta", "Ta", "Ta", "Ta", "Ta", "Ta", "Ta", "Ta", "Ta", "Ta", "Ta", "Ta", "Ta", "Ta", "Ta", "Ta", "Ta", "Ta", "Ta", "Ta", "Ta", "Mn"], "cell": [[9.348517, 0.0, 0.0], [0.0, 5.481054, 0.0], [0.0, 0.0, 28.438871]], "positions": [[5.847748, 3.308453, 22.042495], [8.185238, 1.726847, 22.10399], [5.847748, 0.339198, 23.295582], [8.185543, 4.26396, 23.760797], [5.847748, 2.815017, 24.636743], [8.186951, 1.305245, 25.223706], [5.847748, 5.311461, 25.973267], [8.189762, 3.823229, 26.654911], [5.847748, 2.323412, 27.356097], [8.194407, 0.841063, 28.059167], [1.173489, 4.827785, 0.314914], [3.496494, 3.338151, 1.013742], [1.173489, 1.844145, 1.714588], [3.483452, 0.358106, 2.419679], [1.173489, 4.346325, 3.130602], [3.481948, 2.8581, 3.809837], [1.173489, 1.388429, 4.599795], [3.478236, 5.357615, 5.204767], [1.173489, 3.929983, 6.08977], [3.451785, 2.319548, 6.525768], [5.847748, 0.521362, 20.712769], [3.510253, 4.418705, 20.559512], [5.847748, 2.996236, 19.454064], [3.508412, 1.44708, 18.941006], [5.847748, -0.01553, 18.109325], [3.507317, 3.959855, 17.490021], [5.847748, 2.469842, 16.762748], [3.500257, 0.985663, 16.06314], [5.847748, 4.954536, 15.387119], [3.487454, 3.469474, 14.665381], [5.847748, 1.958419, 13.992745], [3.490859, 0.480454, 13.292416], [5.847748, 4.461789, 12.68525], [3.511514, 2.925724, 11.890875], [5.847748, 1.531466, 11.179223], [3.280428, 5.34553, 10.566113], [5.847748, 4.362544, 10.000797], [3.731038, 2.217829, 9.193789], [5.847748, 0.888284, 7.238027], [3.59284, 4.852245, 7.908348], [1.173489, 3.310041, 22.044251], [3.510257, 1.726847, 22.10399], [1.173489, 0.341704, 23.296127], [3.509952, 4.26396, 23.760797], [1.173489, 2.819004, 24.63936], [3.508545, 1.305245, 25.223706], [1.173489, 5.317101, 25.97861], [3.505733, 3.823229, 26.654911], [1.173489, 2.331185, 27.365132], [3.501088, 0.841063, 28.059167], [5.847748, 4.818459, 0.282152], [8.199001, 3.338151, 1.013742], [5.847748, 1.821279, 1.668959], [8.212043, 0.358106, 2.419679], [5.847748, 4.325947, 3.021713], [8.213548, 2.8581, 3.809837], [5.847748, 1.323241, 4.429008], [8.217259, 5.357615, 5.204767], [5.847748, 3.879096, 5.775573], [8.243711, 2.319548, 6.525768], [1.173489, 0.523114, 20.710486], [8.185242, 4.418705, 20.559512], [1.173489, 3.001362, 19.455041], [8.187083, 1.44708, 18.941006], [1.173489, -0.012171, 18.104402], [8.188178, 3.959855, 17.490021], [1.173489, 2.478491, 16.75465], [8.195238, 0.985663, 16.06314], [1.173489, 4.962955, 15.358946], [8.208041, 3.469474, 14.665381], [1.173489, 1.958844, 13.96515], [8.204636, 0.480454, 13.292416], [1.173489, 4.435419, 12.51572], [8.183982, 2.925724, 11.890875], [1.173489, 1.536543, 11.042493], [8.415067, 5.34553, 10.566113], [1.173489, 3.669559, 9.111285], [7.964457, 2.217829, 9.193789], [1.173489, 0.915783, 7.80129], [8.102655, 4.852245, 7.908348], [5.847748, 3.296248, 8.006383]]}, "relaxed_by_dft_angstrom": {"symbols": ["Ta", "Ta", "Ta", "Ta", "Ta", "Ta", "Ta", "Ta", "Ta", "Ta", "Ta", "Ta", "Ta", "Ta", "Ta", "Ta", "Ta", "Ta", "Ta", "Ta", "Ta", "Ta", "Ta", "Ta", "Ta", "Ta", "Ta", "Ta", "Ta", "Ta", "Ta", "Ta", "Ta", "Ta", "Ta", "Ta", "Ta", "Ta", "Ta", "Ta", "Ta", "Ta", "Ta", "Ta", "Ta", "Ta", "Ta", "Ta", "Ta", "Ta", "Ta", "Ta", "Ta", "Ta", "Ta", "Ta", "Ta", "Ta", "Ta", "Ta", "Ta", "Ta", "Ta", "Ta", "Ta", "Ta", "Ta", "Ta", "Ta", "Ta", "Ta", "Ta", "Ta", "Ta", "Ta", "Ta", "Ta", "Ta", "Ta", "Ta", "Mn"], "cell": [[9.348517, 0.0, 0.0], [0.0, 5.481054, 0.0], [0.0, 0.0, 28.438871]], "positions": [[5.847748, 3.28476, 22.027102], [8.184166, 1.70694, 22.130544], [5.847748, 0.312222, 23.284146], [8.18375, 4.245386, 23.763016], [5.847748, 2.794546, 24.624359], [8.183679, 1.292341, 25.221431], [5.847748, 5.292759, 25.966729], [8.187254, 3.811009, 26.650791], [5.847748, 2.306886, 27.351733], [8.192045, 0.831158, 28.050427], [1.173489, 4.816774, 0.314048], [3.503017, 3.325772, 1.007997], [1.173489, 1.835923, 1.720316], [3.486344, 0.339028, 2.405488], [1.173489, 4.333237, 3.152429], [3.47985, 2.829864, 3.795718], [1.173489, 1.360865, 4.60705], [3.486777, 5.318589, 5.179329], [1.173489, 3.882945, 6.026888], [3.426804, 2.290213, 6.54275], [5.847748, 0.524098, 20.699991], [3.509277, 4.423219, 20.571519], [5.847748, 3.00435, 19.444922], [3.509424, 1.456151, 18.949997], [5.847748, -0.006074, 18.100475], [3.509329, 3.973886, 17.493881], [5.847748, 2.488287, 16.762024], [3.502918, 1.004793, 16.06845], [5.847748, 4.975977, 15.38733], [3.486445, 3.496169, 14.677723], [5.847748, 1.991395, 13.987567], [3.491777, 0.516671, 13.305023], [5.847748, 4.501192, 12.667987], [3.496547, 2.972369, 11.909682], [5.847748, 1.65074, 11.178942], [3.236116, 5.35572, 10.591577], [5.847748, 4.571677, 9.923996], [3.765737, 2.183895, 9.220205], [5.847748, 0.88023, 7.236432], [3.596551, 4.831511, 7.91679], [1.173489, 3.284739, 22.037412], [3.51133, 1.70694, 22.130544], [1.173489, 0.316059, 23.292762], [3.511745, 4.245386, 23.763016], [1.173489, 2.799501, 24.632918], [3.511816, 1.292341, 25.221431], [1.173489, 5.301253, 25.970069], [3.508242, 3.811009, 26.650791], [1.173489, 2.316671, 27.354545], [3.50345, 0.831158, 28.050427], [5.847748, 4.81198, 0.283694], [8.192478, 3.325772, 1.007997], [5.847748, 1.818867, 1.689476], [8.209152, 0.339028, 2.405488], [5.847748, 4.321594, 3.065959], [8.215646, 2.829864, 3.795718], [5.847748, 1.317381, 4.437981], [8.208719, 5.318589, 5.179329], [5.847748, 3.830178, 5.767809], [8.268691, 2.290213, 6.54275], [1.173489, 0.519722, 20.713288], [8.186218, 4.423219, 20.571519], [1.173489, 3.007389, 19.456803], [8.186071, 1.456151, 18.949997], [1.173489, -0.000496, 18.111527], [8.186166, 3.973886, 17.493881], [1.173489, 2.493369, 16.760993], [8.192578, 1.004793, 16.06845], [1.173489, 4.987316, 15.37733], [8.20905, 3.496169, 14.677723], [1.173489, 1.983043, 13.978033], [8.203719, 0.516671, 13.305023], [1.173489, 4.458954, 12.533601], [8.198948, 2.972369, 11.909682], [1.173489, 1.617171, 11.03637], [8.459379, 5.35572, 10.591577], [1.173489, 3.621025, 9.003311], [7.929759, 2.183895, 9.220205], [1.173489, 0.891155, 7.762569], [8.098944, 4.831511, 7.91679], [5.847748, 3.296179, 8.060987]]}}, {"cell": "clean Σ5(310) tilt boundary", "k_mesh": [3, 3, 2], "energy_eV": -1073966.1591123475, "stress_GPa": [[4.445, -0.6152, -0.0], [-0.6152, 2.4712, -0.0], [-0.0, -0.0, -0.3537]], "total_site_moment_bohr_magnetons": 0.0, "start_made_by": "relaxation in the learned potential PET-OMat", "start_angstrom": {"symbols": ["Ta", "Ta", "Ta", "Ta", "Ta", "Ta", "Ta", "Ta", "Ta", "Ta", "Ta", "Ta", "Ta", "Ta", "Ta", "Ta", "Ta", "Ta", "Ta", "Ta", "Ta", "Ta", "Ta", "Ta", "Ta", "Ta", "Ta", "Ta", "Ta", "Ta", "Ta", "Ta", "Ta", "Ta", "Ta", "Ta", "Ta", "Ta", "Ta", "Ta", "Ta", "Ta", "Ta", "Ta", "Ta", "Ta", "Ta", "Ta", "Ta", "Ta", "Ta", "Ta", "Ta", "Ta", "Ta", "Ta", "Ta", "Ta", "Ta", "Ta", "Ta", "Ta", "Ta", "Ta", "Ta", "Ta", "Ta", "Ta", "Ta", "Ta", "Ta", "Ta", "Ta", "Ta", "Ta", "Ta", "Ta", "Ta", "Ta", "Ta", "Ta", "Ta", "Ta", "Ta", "Ta", "Ta", "Ta", "Ta", "Ta", "Ta", "Ta", "Ta", "Ta", "Ta", "Ta", "Ta", "Ta", "Ta", "Ta", "Ta", "Ta", "Ta", "Ta", "Ta", "Ta", "Ta", "Ta", "Ta"], "cell": [[9.9156, 0.0, 0.0], [0.0, 10.45196, 0.0], [0.0, 0.0, 19.384134]], "positions": [[1.905677, 3.169323, 15.113275], [3.270764, 1.072866, 16.340495], [3.306898, 4.195458, 17.277204], [1.675744, 2.128927, 18.342843], [9.922451, 0.007897, 19.390489], [3.295758, 3.112848, 1.054], [1.664604, 1.046316, 2.11964], [1.700738, 4.168909, 3.056348], [3.065825, 2.072451, 4.283569], [1.079377, 0.556333, 13.975636], [4.097064, 3.685856, 12.748415], [2.480598, 1.582468, 11.811707], [2.502044, 4.741917, 10.746067], [0.833151, 2.620887, 9.698422], [2.469458, 0.499858, 8.650776], [2.490904, 3.659306, 7.585136], [0.874438, 1.555919, 6.648428], [3.892125, 4.685441, 5.421208], [3.558277, 8.395303, 15.113275], [4.923364, 6.298846, 16.340495], [4.959498, 9.421438, 17.277204], [3.328344, 7.354907, 18.342843], [1.659451, 5.233877, 19.390489], [4.948358, 8.338828, 1.054], [3.317204, 6.272296, 2.11964], [3.353338, 9.394889, 3.056348], [4.718425, 7.298431, 4.283569], [2.731977, 5.782313, 13.975636], [5.749664, 8.911836, 12.748415], [4.133198, 6.808448, 11.811707], [4.154644, 9.967897, 10.746067], [2.485751, 7.846867, 9.698422], [4.122058, 5.725838, 8.650776], [4.143504, 8.885286, 7.585136], [2.527038, 6.781899, 6.648428], [5.544725, 9.911421, 5.421208], [5.210877, 3.169323, 15.113275], [6.575964, 1.072866, 16.340495], [6.612098, 4.195458, 17.277204], [4.980944, 2.128927, 18.342843], [3.312051, 0.007897, 19.390489], [6.600958, 3.112848, 1.054], [4.969804, 1.046316, 2.11964], [5.005938, 4.168909, 3.056348], [6.371025, 2.072451, 4.283569], [4.384577, 0.556333, 13.975636], [7.402264, 3.685856, 12.748415], [5.785798, 1.582468, 11.811707], [5.807244, 4.741917, 10.746067], [4.138351, 2.620887, 9.698422], [5.774658, 0.499858, 8.650776], [5.796104, 3.659306, 7.585136], [4.179638, 1.555919, 6.648428], [7.197325, 4.685441, 5.421208], [6.863477, 8.395303, 15.113275], [8.228564, 6.298846, 16.340495], [8.264698, 9.421438, 17.277204], [6.633544, 7.354907, 18.342843], [4.964651, 5.233877, 19.390489], [8.253558, 8.338828, 1.054], [6.622404, 6.272296, 2.11964], [6.658538, 9.394889, 3.056348], [8.023625, 7.298431, 4.283569], [6.037177, 5.782313, 13.975636], [9.054864, 8.911836, 12.748415], [7.438398, 6.808448, 11.811707], [7.459844, 9.967897, 10.746067], [5.790951, 7.846867, 9.698422], [7.427258, 5.725838, 8.650776], [7.448704, 8.885286, 7.585136], [5.832238, 6.781899, 6.648428], [8.849925, 9.911421, 5.421208], [8.516077, 3.169323, 15.113275], [9.881164, 1.072866, 16.340495], [9.917298, 4.195458, 17.277204], [8.286144, 2.128927, 18.342843], [6.617251, 0.007897, 19.390489], [9.906158, 3.112848, 1.054], [8.275004, 1.046316, 2.11964], [8.311138, 4.168909, 3.056348], [9.676225, 2.072451, 4.283569], [7.689777, 0.556333, 13.975636], [0.791864, 3.685856, 12.748415], [9.090998, 1.582468, 11.811707], [9.112444, 4.741917, 10.746067], [7.443551, 2.620887, 9.698422], [9.079858, 0.499858, 8.650776], [9.101304, 3.659306, 7.585136], [7.484838, 1.555919, 6.648428], [0.586925, 4.685441, 5.421208], [0.253077, 8.395303, 15.113275], [1.618164, 6.298846, 16.340495], [1.654298, 9.421438, 17.277204], [0.023144, 7.354907, 18.342843], [8.269851, 5.233877, 19.390489], [1.643158, 8.338828, 1.054], [9.927604, 6.272296, 2.11964], [0.048138, 9.394889, 3.056348], [1.413225, 7.298431, 4.283569], [9.342377, 5.782313, 13.975636], [2.444464, 8.911836, 12.748415], [0.827998, 6.808448, 11.811707], [0.849444, 9.967897, 10.746067], [9.096151, 7.846867, 9.698422], [0.816858, 5.725838, 8.650776], [0.838304, 8.885286, 7.585136], [9.137438, 6.781899, 6.648428], [2.239525, 9.911421, 5.421208]]}, "relaxed_by_dft_angstrom": {"symbols": ["Ta", "Ta", "Ta", "Ta", "Ta", "Ta", "Ta", "Ta", "Ta", "Ta", "Ta", "Ta", "Ta", "Ta", "Ta", "Ta", "Ta", "Ta", "Ta", "Ta", "Ta", "Ta", "Ta", "Ta", "Ta", "Ta", "Ta", "Ta", "Ta", "Ta", "Ta", "Ta", "Ta", "Ta", "Ta", "Ta", "Ta", "Ta", "Ta", "Ta", "Ta", "Ta", "Ta", "Ta", "Ta", "Ta", "Ta", "Ta", "Ta", "Ta", "Ta", "Ta", "Ta", "Ta", "Ta", "Ta", "Ta", "Ta", "Ta", "Ta", "Ta", "Ta", "Ta", "Ta", "Ta", "Ta", "Ta", "Ta", "Ta", "Ta", "Ta", "Ta", "Ta", "Ta", "Ta", "Ta", "Ta", "Ta", "Ta", "Ta", "Ta", "Ta", "Ta", "Ta", "Ta", "Ta", "Ta", "Ta", "Ta", "Ta", "Ta", "Ta", "Ta", "Ta", "Ta", "Ta", "Ta", "Ta", "Ta", "Ta", "Ta", "Ta", "Ta", "Ta", "Ta", "Ta", "Ta", "Ta"], "cell": [[9.9156, 0.0, 0.0], [0.0, 10.45196, 0.0], [0.0, 0.0, 19.384134]], "positions": [[1.894236, 3.07881, 15.076923], [3.283706, 1.064273, 16.367725], [3.313852, 4.16955, 17.258926], [1.668382, 2.124021, 18.364263], [9.922451, 0.007897, 19.390489], [3.30312, 3.117753, 1.03258], [1.65765, 1.072225, 2.137918], [1.687796, 4.177501, 3.029118], [3.077266, 2.162964, 4.31992], [1.067936, 0.46582, 14.011987], [4.110006, 3.677263, 12.721185], [2.487552, 1.55656, 11.829985], [2.494682, 4.737011, 10.724647], [0.833151, 2.620887, 9.698422], [2.47682, 0.504763, 8.672196], [2.48395, 3.685215, 7.566859], [0.861496, 1.564511, 6.675658], [3.903566, 4.775954, 5.384856], [3.546836, 8.30479, 15.076923], [4.936306, 6.290253, 16.367725], [4.966452, 9.39553, 17.258926], [3.320982, 7.350001, 18.364263], [1.659451, 5.233877, 19.390489], [4.95572, 8.343733, 1.03258], [3.31025, 6.298205, 2.137918], [3.340396, 9.403481, 3.029118], [4.729866, 7.388944, 4.31992], [2.720536, 5.6918, 14.011987], [5.762606, 8.903243, 12.721185], [4.140152, 6.78254, 11.829985], [4.147282, 9.962991, 10.724647], [2.485751, 7.846867, 9.698422], [4.12942, 5.730743, 8.672196], [4.13655, 8.911195, 7.566859], [2.514096, 6.790491, 6.675658], [5.556166, 10.001934, 5.384856], [5.199436, 3.07881, 15.076923], [6.588906, 1.064273, 16.367725], [6.619052, 4.16955, 17.258926], [4.973582, 2.124021, 18.364263], [3.312051, 0.007897, 19.390489], [6.60832, 3.117753, 1.03258], [4.96285, 1.072225, 2.137918], [4.992996, 4.177501, 3.029118], [6.382466, 2.162964, 4.31992], [4.373136, 0.46582, 14.011987], [7.415206, 3.677263, 12.721185], [5.792752, 1.55656, 11.829985], [5.799882, 4.737011, 10.724647], [4.138351, 2.620887, 9.698422], [5.78202, 0.504763, 8.672196], [5.78915, 3.685215, 7.566859], [4.166696, 1.564511, 6.675658], [7.208766, 4.775954, 5.384856], [6.852036, 8.30479, 15.076923], [8.241506, 6.290253, 16.367725], [8.271652, 9.39553, 17.258926], [6.626182, 7.350001, 18.364263], [4.964651, 5.233877, 19.390489], [8.26092, 8.343733, 1.03258], [6.61545, 6.298205, 2.137918], [6.645596, 9.403481, 3.029118], [8.035066, 7.388944, 4.31992], [6.025736, 5.6918, 14.011987], [9.067806, 8.903243, 12.721185], [7.445352, 6.78254, 11.829985], [7.452482, 9.962991, 10.724647], [5.790951, 7.846867, 9.698422], [7.43462, 5.730743, 8.672196], [7.44175, 8.911195, 7.566859], [5.819296, 6.790491, 6.675658], [8.861366, 10.001934, 5.384856], [8.504636, 3.07881, 15.076923], [9.894106, 1.064273, 16.367725], [9.924252, 4.16955, 17.258926], [8.278782, 2.124021, 18.364263], [6.617251, 0.007897, 19.390489], [9.91352, 3.117753, 1.03258], [8.26805, 1.072225, 2.137918], [8.298196, 4.177501, 3.029118], [9.687666, 2.162964, 4.31992], [7.678336, 0.46582, 14.011987], [0.804806, 3.677263, 12.721185], [9.097952, 1.55656, 11.829985], [9.105082, 4.737011, 10.724647], [7.443551, 2.620887, 9.698422], [9.08722, 0.504763, 8.672196], [9.09435, 3.685215, 7.566859], [7.471896, 1.564511, 6.675658], [0.598366, 4.775954, 5.384856], [0.241636, 8.30479, 15.076923], [1.631106, 6.290253, 16.367725], [1.661252, 9.39553, 17.258926], [0.015782, 7.350001, 18.364263], [8.269851, 5.233877, 19.390489], [1.65052, 8.343733, 1.03258], [9.92065, 6.298205, 2.137918], [0.035196, 9.403481, 3.029118], [1.424666, 7.388944, 4.31992], [9.330936, 5.6918, 14.011987], [2.457406, 8.903243, 12.721185], [0.834952, 6.78254, 11.829985], [0.842082, 9.962991, 10.724647], [9.096151, 7.846867, 9.698422], [0.82422, 5.730743, 8.672196], [0.83135, 8.911195, 7.566859], [9.124496, 6.790491, 6.675658], [2.250966, 10.001934, 5.384856]]}}, {"cell": "Σ5(310) tilt boundary with one Mn", "site": "interstitial, with like sites only 2.79 Å apart, 10 neighbours at 2.33–3.25 Å and the next at 3.99, +0.2 µB", "energy_from_the_grain_eV": -0.763, "dft_version": "0.2.0", "k_mesh": [3, 3, 2], "energy_eV": -1077870.5777378362, "stress_GPa": [[2.2885, -0.3738, 0.5439], [-0.3738, 1.4732, -0.1073], [0.5439, -0.1073, -0.9798]], "total_site_moment_bohr_magnetons": 0.15, "start_made_by": "relaxation in the learned potential PET-OMat", "start_angstrom": {"symbols": ["Ta", "Ta", "Ta", "Ta", "Ta", "Ta", "Ta", "Ta", "Ta", "Ta", "Ta", "Ta", "Ta", "Ta", "Ta", "Ta", "Ta", "Ta", "Ta", "Ta", "Ta", "Ta", "Ta", "Ta", "Ta", "Ta", "Ta", "Ta", "Ta", "Ta", "Ta", "Ta", "Ta", "Ta", "Ta", "Ta", "Ta", "Ta", "Ta", "Ta", "Ta", "Ta", "Ta", "Ta", "Ta", "Ta", "Ta", "Ta", "Ta", "Ta", "Ta", "Ta", "Ta", "Ta", "Ta", "Ta", "Ta", "Ta", "Ta", "Ta", "Ta", "Ta", "Ta", "Ta", "Ta", "Ta", "Ta", "Ta", "Ta", "Ta", "Ta", "Ta", "Ta", "Ta", "Ta", "Ta", "Ta", "Ta", "Ta", "Ta", "Ta", "Ta", "Ta", "Ta", "Ta", "Ta", "Ta", "Ta", "Ta", "Ta", "Ta", "Ta", "Ta", "Ta", "Ta", "Ta", "Ta", "Ta", "Ta", "Ta", "Ta", "Ta", "Ta", "Ta", "Ta", "Ta", "Ta", "Ta", "Mn"], "cell": [[9.9156, 0.0, 0.0], [0.0, 10.45196, 0.0], [0.0, 0.0, 19.384134]], "positions": [[1.95798, 3.051641, 15.067708], [3.335871, 1.072119, 16.386634], [3.371915, 4.179424, 17.255479], [1.734667, 2.144591, 18.337138], [10.002005, -0.01786, 19.308792], [3.403862, 3.139198, 1.030091], [1.756327, 1.052974, 2.017148], [1.765184, 4.236644, 3.000349], [2.966932, 2.131843, 4.357619], [1.061788, 0.464319, 14.014592], [4.072973, 3.689062, 12.738066], [2.427548, 1.57948, 11.859965], [2.420256, 4.760789, 10.764067], [0.737264, 2.642791, 9.736121], [2.366748, 0.492851, 8.746474], [2.354865, 3.731089, 7.651618], [0.743071, 1.57969, 6.716885], [3.818188, 4.861055, 5.432952], [3.571127, 8.297288, 15.073841], [4.977081, 6.299301, 16.383147], [5.016493, 9.393164, 17.253779], [3.377074, 7.356477, 18.370586], [1.740002, 5.241495, 19.367246], [5.020936, 8.355461, 1.045828], [3.395238, 6.313881, 2.144584], [3.378481, 9.445286, 3.03596], [4.685367, 7.497363, 4.374877], [2.711901, 5.693171, 14.01885], [5.72205, 8.919376, 12.74604], [4.093262, 6.806823, 11.844042], [4.094051, 9.971354, 10.757103], [2.422476, 7.86626, 9.714073], [4.054737, 5.780329, 8.704442], [4.092881, 8.944596, 7.559593], [2.436379, 6.838195, 6.72243], [5.409837, 10.280973, 5.283672], [5.214773, 3.098123, 15.076181], [6.616631, 1.078653, 16.369482], [6.660196, 4.174185, 17.269848], [5.036865, 2.135701, 18.373096], [3.396011, 0.011857, 19.38144], [6.725028, 3.125309, 1.026488], [5.033713, 1.119415, 2.236569], [5.11302, 4.130938, 3.068237], [7.127383, 1.984221, 3.990386], [4.330059, 0.491652, 14.014528], [7.373321, 3.695856, 12.741708], [5.749194, 1.572295, 11.860602], [5.739261, 4.76174, 10.737047], [4.04726, 2.6449, 9.767941], [5.726737, 0.524814, 8.735743], [5.678639, 3.755382, 7.671167], [3.942156, 1.557286, 6.874274], [7.115976, 4.756539, 5.387629], [6.88634, 8.292823, 15.064193], [8.273115, 6.290893, 16.381004], [8.307291, 9.395392, 17.232798], [6.674271, 7.354692, 18.373784], [5.037928, 5.239003, 19.417509], [8.314104, 8.342499, 1.018402], [6.665711, 6.309819, 2.164296], [6.703384, 9.389355, 3.05743], [8.112332, 7.395267, 4.301738], [5.991141, 5.717427, 14.008079], [9.026846, 8.909262, 12.735269], [7.389713, 6.809739, 11.832046], [7.396578, 9.974143, 10.74143], [5.731539, 7.882394, 9.698922], [7.375269, 5.783427, 8.693703], [7.362106, 8.960861, 7.529308], [5.776188, 6.799882, 6.684517], [8.846122, 10.058935, 5.38604], [8.499857, 3.093712, 15.079456], [9.927484, 1.078634, 16.347459], [9.984419, 4.174502, 17.23216], [8.339274, 2.138452, 18.331655], [6.64892, 0.000548, 19.353505], [10.020784, 3.156464, 0.974191], [8.441909, 0.994957, 1.932962], [8.463561, 4.249477, 3.037324], [10.016911, 2.089717, 4.142814], [7.660554, 0.48058, 14.01612], [0.755473, 3.698532, 12.768882], [9.04975, 1.577959, 11.85142], [9.043699, 4.756263, 10.756254], [7.375395, 2.635881, 9.739097], [9.002794, 0.521088, 8.690252], [8.977841, 3.718926, 7.589946], [7.308193, 1.618617, 6.714775], [0.64245, 4.697945, 5.410463], [0.247976, 8.303206, 15.073299], [1.669783, 6.300903, 16.367691], [1.712954, 9.393948, 17.230974], [0.070926, 7.353538, 18.346464], [8.332318, 5.246128, 19.368034], [1.718386, 8.344824, 1.015971], [9.98373, 6.318633, 2.095342], [0.110244, 9.388081, 3.03483], [1.476331, 7.342008, 4.302952], [9.26295, 5.732568, 13.996961], [2.422053, 8.904019, 12.740764], [0.787247, 6.798284, 11.846211], [0.773724, 9.967823, 10.752006], [9.02359, 7.866703, 9.696027], [0.739595, 5.750219, 8.703201], [0.732605, 8.928355, 7.58676], [9.06112, 6.768173, 6.675116], [2.2052, 9.963931, 5.410883], [5.265469, 2.667508, 5.143541]]}, "relaxed_by_dft_angstrom": {"symbols": ["Ta", "Ta", "Ta", "Ta", "Ta", "Ta", "Ta", "Ta", "Ta", "Ta", "Ta", "Ta", "Ta", "Ta", "Ta", "Ta", "Ta", "Ta", "Ta", "Ta", "Ta", "Ta", "Ta", "Ta", "Ta", "Ta", "Ta", "Ta", "Ta", "Ta", "Ta", "Ta", "Ta", "Ta", "Ta", "Ta", "Ta", "Ta", "Ta", "Ta", "Ta", "Ta", "Ta", "Ta", "Ta", "Ta", "Ta", "Ta", "Ta", "Ta", "Ta", "Ta", "Ta", "Ta", "Ta", "Ta", "Ta", "Ta", "Ta", "Ta", "Ta", "Ta", "Ta", "Ta", "Ta", "Ta", "Ta", "Ta", "Ta", "Ta", "Ta", "Ta", "Ta", "Ta", "Ta", "Ta", "Ta", "Ta", "Ta", "Ta", "Ta", "Ta", "Ta", "Ta", "Ta", "Ta", "Ta", "Ta", "Ta", "Ta", "Ta", "Ta", "Ta", "Ta", "Ta", "Ta", "Ta", "Ta", "Ta", "Ta", "Ta", "Ta", "Ta", "Ta", "Ta", "Ta", "Ta", "Ta", "Mn"], "cell": [[9.9156, 0.0, 0.0], [0.0, 10.45196, 0.0], [0.0, 0.0, 19.384134]], "positions": [[2.015971, 3.035895, 15.060763], [3.396522, 1.084314, 16.405272], [3.447487, 4.200496, 17.254675], [1.779781, 2.18426, 18.336638], [10.062002, 0.028199, 19.32546], [3.4446, 3.168868, 1.040384], [1.806576, 1.034958, 2.036863], [1.791181, 4.286711, 2.998789], [2.93032, 2.148179, 4.324927], [1.138681, 0.414044, 14.017819], [4.006943, 3.683592, 12.799353], [2.367924, 1.576285, 11.832493], [2.373019, 4.72515, 10.785608], [0.688255, 2.6006, 9.723799], [2.326246, 0.462729, 8.704198], [2.335247, 3.672565, 7.656379], [0.698025, 1.580241, 6.71342], [3.809249, 4.823519, 5.482561], [3.507048, 8.359758, 15.097756], [5.014343, 6.361636, 16.366247], [5.079235, 9.423737, 17.246097], [3.448472, 7.413313, 18.375539], [1.788761, 5.276767, 19.375795], [5.064243, 8.39361, 1.051205], [3.460425, 6.325784, 2.110076], [3.486191, 9.449774, 3.115473], [4.937807, 7.320733, 4.247113], [2.496185, 5.747283, 13.959914], [5.649608, 8.887642, 12.769809], [4.059168, 6.758942, 11.853864], [4.049591, 9.941572, 10.745283], [2.368201, 7.829884, 9.705047], [3.998271, 5.724229, 8.715438], [4.009129, 8.921607, 7.536707], [2.349999, 6.798267, 6.756911], [5.53405, 10.108718, 5.330791], [5.29451, 3.045628, 15.080331], [6.704119, 1.102592, 16.420531], [6.692078, 4.234761, 17.28484], [5.088685, 2.182184, 18.38478], [3.447927, 0.055157, 19.392005], [6.767638, 3.17006, 1.062392], [5.054897, 1.154482, 2.243739], [5.140291, 4.171191, 3.086524], [7.159657, 1.985093, 3.982748], [4.214421, 0.534498, 13.952721], [7.331422, 3.637469, 12.722105], [5.665752, 1.567596, 11.826974], [5.678658, 4.724529, 10.740021], [4.00007, 2.60568, 9.746576], [5.66747, 0.478375, 8.703201], [5.635204, 3.70019, 7.682685], [3.926451, 1.495156, 6.791288], [6.991976, 4.814144, 5.383706], [6.940364, 8.271828, 15.04981], [8.340419, 6.311991, 16.391091], [8.389417, 9.420685, 17.214023], [6.729161, 7.401016, 18.35354], [5.093536, 5.270661, 19.417573], [8.383366, 8.383587, 1.012796], [6.746997, 6.309123, 2.128972], [6.75291, 9.473293, 3.008951], [8.014007, 7.44165, 4.298407], [6.035362, 5.668856, 14.004872], [8.976154, 8.912012, 12.798224], [7.331578, 6.807629, 11.82056], [7.352719, 9.946719, 10.761817], [5.678819, 7.843152, 9.702371], [7.334945, 5.733991, 8.686322], [7.346205, 8.904306, 7.560551], [5.695097, 6.813016, 6.742941], [8.78938, 10.075967, 5.41265], [8.44156, 3.150815, 15.098318], [9.95508, 1.139485, 16.328474], [10.039982, 4.205439, 17.226124], [8.40465, 2.194858, 18.340947], [6.713589, 0.044268, 19.362563], [10.05456, 3.18907, 1.007169], [8.514075, 1.020691, 1.95433], [8.533761, 4.328368, 3.113167], [10.037329, 2.080527, 4.124388], [7.455672, 0.520971, 13.957183], [0.682961, 3.656482, 12.799109], [9.015307, 1.533312, 11.858217], [8.996905, 4.719881, 10.753687], [7.335227, 2.594546, 9.728469], [8.949684, 0.479954, 8.67532], [8.917954, 3.691123, 7.556696], [7.25719, 1.596702, 6.716206], [0.694255, 4.693825, 5.434154], [0.356699, 8.241742, 15.071387], [1.765365, 6.323145, 16.430177], [1.737564, 9.454625, 17.255234], [0.127411, 7.40163, 18.362675], [8.394621, 5.294656, 19.381606], [1.781418, 8.393242, 1.05981], [10.029984, 6.377821, 2.122685], [0.153721, 9.392815, 3.092179], [1.677968, 7.323255, 4.245441], [9.153039, 5.762215, 13.937784], [2.389783, 8.848568, 12.714428], [0.700966, 6.796744, 11.816247], [0.7147, 9.935256, 10.747366], [8.976253, 7.836489, 9.698013], [0.679474, 5.702592, 8.692426], [0.671063, 8.892283, 7.579989], [9.021405, 6.722647, 6.653277], [2.063664, 9.997094, 5.373413], [5.24323, 2.699013, 5.100622]]}}, {"cell": "Σ5(310) tilt boundary with one Mn", "site": "in place of one Ta, 0.1 Å from site 2, 6 neighbours at 2.49–2.67 Å and the next at 3.02", "energy_from_the_grain_eV": -0.458, "dft_version": "0.2.0", "k_mesh": [3, 3, 2], "energy_eV": -1067925.9375416853, "stress_GPa": [[4.655, -0.5083, -0.033], [-0.5083, 2.881, 0.168], [-0.033, 0.168, 0.6897]], "total_site_moment_bohr_magnetons": -0.0, "start_made_by": "relaxation in the learned potential PET-OMat", "start_angstrom": {"symbols": ["Ta", "Ta", "Ta", "Ta", "Ta", "Ta", "Ta", "Ta", "Ta", "Ta", "Ta", "Ta", "Ta", "Ta", "Ta", "Ta", "Mn", "Ta", "Ta", "Ta", "Ta", "Ta", "Ta", "Ta", "Ta", "Ta", "Ta", "Ta", "Ta", "Ta", "Ta", "Ta", "Ta", "Ta", "Ta", "Ta", "Ta", "Ta", "Ta", "Ta", "Ta", "Ta", "Ta", "Ta", "Ta", "Ta", "Ta", "Ta", "Ta", "Ta", "Ta", "Ta", "Ta", "Ta", "Ta", "Ta", "Ta", "Ta", "Ta", "Ta", "Ta", "Ta", "Ta", "Ta", "Ta", "Ta", "Ta", "Ta", "Ta", "Ta", "Ta", "Ta", "Ta", "Ta", "Ta", "Ta", "Ta", "Ta", "Ta", "Ta", "Ta", "Ta", "Ta", "Ta", "Ta", "Ta", "Ta", "Ta", "Ta", "Ta", "Ta", "Ta", "Ta", "Ta", "Ta", "Ta", "Ta", "Ta", "Ta", "Ta", "Ta", "Ta", "Ta", "Ta", "Ta", "Ta", "Ta", "Ta"], "cell": [[9.9156, 0.0, 0.0], [0.0, 10.45196, 0.0], [0.0, 0.0, 19.384134]], "positions": [[1.890861, 3.089488, 15.076861], [3.285368, 1.070813, 16.372254], [3.316261, 4.173606, 17.269213], [1.67165, 2.127015, 18.382513], [9.924353, 0.01749, 19.4124], [3.307194, 3.130061, 1.035285], [1.68145, 1.079894, 2.192416], [1.686728, 4.216716, 3.007558], [2.979754, 2.296397, 4.369357], [1.066966, 0.464173, 14.011497], [4.105952, 3.66941, 12.712112], [2.492985, 1.538003, 11.814027], [2.493286, 4.718994, 10.700826], [0.829559, 2.619321, 9.717573], [2.437253, 0.527618, 8.612757], [2.416384, 3.580004, 7.49066], [0.819663, 1.586008, 6.793172], [4.010203, 4.762381, 5.434394], [3.539704, 8.316478, 15.084604], [4.941186, 6.297713, 16.372919], [4.965085, 9.402771, 17.275598], [3.325793, 7.363419, 18.384229], [1.663024, 5.25344, 19.411223], [4.938356, 8.358691, 1.068578], [3.307458, 6.342157, 2.164162], [3.354046, 9.412964, 3.168719], [4.89092, 7.330089, 4.269948], [2.718846, 5.701213, 14.011104], [5.754232, 8.892957, 12.714514], [4.134404, 6.770154, 11.807], [4.14175, 9.951833, 10.700171], [2.484284, 7.846625, 9.675858], [4.103836, 5.702353, 8.64505], [4.088208, 8.92674, 7.516972], [2.517073, 6.756857, 6.63835], [5.697763, 9.940187, 5.431533], [5.200417, 3.081883, 15.076411], [6.590473, 1.06752, 16.37493], [6.622792, 4.173198, 17.263678], [4.974998, 2.125215, 18.376139], [3.313395, 0.018729, 19.415853], [6.618269, 3.115151, 1.049243], [4.935428, 1.078504, 2.170887], [4.997551, 4.204041, 3.02124], [6.348636, 2.191629, 4.346316], [4.373863, 0.467512, 14.009725], [7.410092, 3.664554, 12.718884], [5.787204, 1.54174, 11.816812], [5.793881, 4.719962, 10.715157], [4.122429, 2.603769, 9.674969], [5.776058, 0.485765, 8.653046], [5.7957, 3.647361, 7.558308], [4.180778, 1.518862, 6.625447], [7.19715, 4.798, 5.385906], [6.842893, 8.310127, 15.080841], [8.247487, 6.298303, 16.365164], [8.273427, 9.399036, 17.266257], [6.630223, 7.355219, 18.367539], [4.97018, 5.242432, 19.394631], [8.264629, 8.351408, 1.026785], [6.654544, 6.287897, 2.12364], [6.649061, 9.419961, 3.014994], [8.049469, 7.396078, 4.323214], [6.023752, 5.690883, 14.01004], [9.063579, 8.891772, 12.719445], [7.442455, 6.769942, 11.823049], [7.452157, 9.952655, 10.717178], [5.776382, 7.835572, 9.69358], [7.437653, 5.69605, 8.677196], [7.452742, 8.891808, 7.597554], [5.816745, 6.792343, 6.704157], [8.904554, 9.96869, 5.426539], [8.510844, 3.075433, 15.077904], [9.900752, 1.068241, 16.379966], [9.925061, 4.177066, 17.266027], [8.279901, 2.126831, 18.380667], [6.615135, 0.015711, 19.412826], [9.913798, 3.120364, 1.046797], [8.261773, 1.109433, 2.185774], [8.336289, 4.128178, 3.065963], [9.825045, 2.1369, 4.51684], [7.673187, 0.461822, 14.009389], [0.805611, 3.663619, 12.707745], [9.092241, 1.540686, 11.821601], [9.096605, 4.719526, 10.713215], [7.446076, 2.602389, 9.686098], [9.133876, 0.519595, 8.622518], [9.133866, 3.62014, 7.528988], [7.481677, 1.549691, 6.660451], [0.60617, 4.834629, 5.357814], [0.252798, 8.304727, 15.077383], [1.638605, 6.298079, 16.379461], [1.662994, 9.403452, 17.276832], [0.020811, 7.361601, 18.376728], [8.278844, 5.236294, 19.397995], [1.677117, 8.373625, 1.075831], [9.921376, 6.315035, 2.159468], [0.011302, 9.461981, 3.03057], [1.345149, 7.547836, 4.364982], [9.34991, 5.681476, 14.017], [2.45703, 8.89451, 12.711387], [0.832772, 6.77106, 11.813952], [0.836942, 9.954818, 10.710628], [9.093592, 7.835416, 9.701033], [0.831708, 5.691701, 8.647775], [0.8445, 8.872772, 7.565653], [9.113328, 6.770585, 6.693316], [1.999365, 10.318323, 5.434911]]}, "relaxed_by_dft_angstrom": {"symbols": ["Ta", "Ta", "Ta", "Ta", "Ta", "Ta", "Ta", "Ta", "Ta", "Ta", "Ta", "Ta", "Ta", "Ta", "Ta", "Ta", "Mn", "Ta", "Ta", "Ta", "Ta", "Ta", "Ta", "Ta", "Ta", "Ta", "Ta", "Ta", "Ta", "Ta", "Ta", "Ta", "Ta", "Ta", "Ta", "Ta", "Ta", "Ta", "Ta", "Ta", "Ta", "Ta", "Ta", "Ta", "Ta", "Ta", "Ta", "Ta", "Ta", "Ta", "Ta", "Ta", "Ta", "Ta", "Ta", "Ta", "Ta", "Ta", "Ta", "Ta", "Ta", "Ta", "Ta", "Ta", "Ta", "Ta", "Ta", "Ta", "Ta", "Ta", "Ta", "Ta", "Ta", "Ta", "Ta", "Ta", "Ta", "Ta", "Ta", "Ta", "Ta", "Ta", "Ta", "Ta", "Ta", "Ta", "Ta", "Ta", "Ta", "Ta", "Ta", "Ta", "Ta", "Ta", "Ta", "Ta", "Ta", "Ta", "Ta", "Ta", "Ta", "Ta", "Ta", "Ta", "Ta", "Ta", "Ta", "Ta"], "cell": [[9.9156, 0.0, 0.0], [0.0, 10.45196, 0.0], [0.0, 0.0, 19.384134]], "positions": [[1.781951, 3.1642, 15.123804], [3.264669, 1.097841, 16.32312], [3.322194, 4.183472, 17.268518], [1.692354, 2.146526, 18.373128], [9.942038, 0.031719, 19.413743], [3.309154, 3.14238, 1.032906], [1.703551, 1.081354, 2.167111], [1.711281, 4.231839, 3.023567], [2.973652, 2.245252, 4.34692], [0.946068, 0.521109, 13.98427], [4.084268, 3.67136, 12.723094], [2.502629, 1.518869, 11.82879], [2.493035, 4.703531, 10.693513], [0.82572, 2.607579, 9.716055], [2.429989, 0.51502, 8.598141], [2.409535, 3.547923, 7.480137], [0.796073, 1.572869, 6.778371], [4.100908, 4.685733, 5.481217], [3.622977, 8.288762, 15.082664], [4.963251, 6.296894, 16.413948], [4.942717, 9.443045, 17.296789], [3.329358, 7.379717, 18.405505], [1.668769, 5.277082, 19.41726], [4.934432, 8.369581, 1.093006], [3.308105, 6.36375, 2.18685], [3.384146, 9.419537, 3.217944], [4.973841, 7.281884, 4.260628], [2.681847, 5.739981, 13.982346], [5.767472, 8.863375, 12.678789], [4.095115, 6.783026, 11.780896], [4.116533, 9.941526, 10.696713], [2.483871, 7.835, 9.661424], [4.082651, 5.678844, 8.619929], [4.071357, 8.915945, 7.491899], [2.53936, 6.746164, 6.580957], [5.729861, 9.910075, 5.427685], [5.233412, 3.061418, 15.066744], [6.609177, 1.060523, 16.379794], [6.648416, 4.178884, 17.255002], [4.971466, 2.141491, 18.361551], [3.321592, 0.032925, 19.419965], [6.619387, 3.129662, 1.057681], [4.930572, 1.087044, 2.171629], [4.969241, 4.224632, 3.020949], [6.332664, 2.204745, 4.340589], [4.480261, 0.413682, 14.015499], [7.385729, 3.679258, 12.758087], [5.770717, 1.555282, 11.799954], [5.784671, 4.713494, 10.728758], [4.117462, 2.58247, 9.667333], [5.760174, 0.466052, 8.635374], [5.80625, 3.61619, 7.586432], [4.197316, 1.51054, 6.605054], [7.179897, 4.788248, 5.402797], [6.742099, 8.379432, 15.115886], [8.228879, 6.326491, 16.323234], [8.280546, 9.408156, 17.270415], [6.649339, 7.378817, 18.363608], [4.981421, 5.253108, 19.396281], [8.276896, 8.366909, 1.027678], [6.676791, 6.276719, 2.102932], [6.666331, 9.43218, 3.001374], [8.060934, 7.383649, 4.293546], [5.904275, 5.739907, 13.982702], [9.046573, 8.89458, 12.71851], [7.458057, 6.741631, 11.842514], [7.45522, 9.947549, 10.702478], [5.768958, 7.820444, 9.686763], [7.44257, 5.679939, 8.682493], [7.461257, 8.871531, 7.608651], [5.806879, 6.78348, 6.723035], [8.945371, 9.950612, 5.477085], [8.576929, 3.051613, 15.082981], [9.918442, 1.069277, 16.419069], [9.906101, 4.219534, 17.285466], [8.282449, 2.145202, 18.395061], [6.612429, 0.03281, 19.418094], [9.919931, 3.140806, 1.059137], [8.253303, 1.137241, 2.183568], [8.364087, 4.146522, 3.086873], [9.834118, 2.110517, 4.501974], [7.625206, 0.50121, 13.971619], [0.817073, 3.635394, 12.692419], [9.058854, 1.557802, 11.798723], [9.09089, 4.706307, 10.719818], [7.43967, 2.593438, 9.686689], [9.122593, 0.511908, 8.611913], [9.137855, 3.59961, 7.527591], [7.470999, 1.535633, 6.649613], [0.578059, 4.822113, 5.36094], [0.274513, 8.298937, 15.065648], [1.65282, 6.303141, 16.384787], [1.694408, 9.412684, 17.268542], [0.024968, 7.384406, 18.369149], [8.285247, 5.250653, 19.395632], [1.687504, 8.38886, 1.095192], [9.929618, 6.320295, 2.146907], [0.002867, 9.514689, 3.037272], [1.260298, 7.553623, 4.36149], [9.450762, 5.639084, 14.03054], [2.42743, 8.908391, 12.754473], [0.829071, 6.782291, 11.802195], [0.84023, 9.948165, 10.716807], [9.092955, 7.808679, 9.707311], [0.836659, 5.676421, 8.628238], [0.853512, 8.832872, 7.583469], [9.097385, 6.764461, 6.690221], [1.974168, 10.262119, 5.472216]]}}, {"cell": "Σ5(310) tilt boundary with one Mn", "site": "in place of one Ta, 0.2 Å from site 3, 13 neighbours at 2.57–3.37 Å and the next at 4.04", "energy_from_the_grain_eV": 0.115, "dft_version": "0.2.0", "k_mesh": [3, 3, 2], "energy_eV": -1067925.3855970877, "stress_GPa": [[4.9156, -0.4153, -0.1028], [-0.4153, 3.1607, -0.0628], [-0.1028, -0.0628, 0.1779]], "total_site_moment_bohr_magnetons": 0.0, "start_made_by": "relaxation in the learned potential PET-OMat", "start_angstrom": {"symbols": ["Ta", "Ta", "Ta", "Ta", "Ta", "Ta", "Ta", "Ta", "Ta", "Ta", "Ta", "Ta", "Ta", "Ta", "Ta", "Ta", "Ta", "Ta", "Ta", "Ta", "Ta", "Ta", "Ta", "Ta", "Ta", "Ta", "Ta", "Ta", "Ta", "Ta", "Ta", "Ta", "Ta", "Ta", "Ta", "Ta", "Ta", "Ta", "Ta", "Ta", "Ta", "Ta", "Ta", "Ta", "Ta", "Ta", "Ta", "Ta", "Ta", "Ta", "Ta", "Ta", "Ta", "Ta", "Ta", "Ta", "Ta", "Ta", "Ta", "Ta", "Ta", "Ta", "Ta", "Ta", "Ta", "Mn", "Ta", "Ta", "Ta", "Ta", "Ta", "Ta", "Ta", "Ta", "Ta", "Ta", "Ta", "Ta", "Ta", "Ta", "Ta", "Ta", "Ta", "Ta", "Ta", "Ta", "Ta", "Ta", "Ta", "Ta", "Ta", "Ta", "Ta", "Ta", "Ta", "Ta", "Ta", "Ta", "Ta", "Ta", "Ta", "Ta", "Ta", "Ta", "Ta", "Ta", "Ta", "Ta"], "cell": [[9.9156, 0.0, 0.0], [0.0, 10.45196, 0.0], [0.0, 0.0, 19.384134]], "positions": [[1.928714, 3.088659, 15.062443], [3.284075, 1.092267, 16.360917], [3.323712, 4.203808, 17.243964], [1.675775, 2.148589, 18.368424], [9.918357, 0.027711, 19.40384], [3.303439, 3.138722, 1.033967], [1.653523, 1.090732, 2.148172], [1.686056, 4.192886, 3.030345], [3.065819, 2.178128, 4.343952], [1.028539, 0.452358, 14.02366], [4.163544, 3.704697, 12.72268], [2.502726, 1.534912, 11.871377], [2.503882, 4.713672, 10.741985], [0.834538, 2.593625, 9.733587], [2.480381, 0.48349, 8.70382], [2.496989, 3.663066, 7.59403], [0.869189, 1.547898, 6.698897], [3.912605, 4.768038, 5.406225], [3.525405, 8.316505, 15.103551], [4.949611, 6.27802, 16.297571], [4.925968, 9.440531, 17.296291], [3.316295, 7.355936, 18.351414], [1.657316, 5.255195, 19.383338], [4.948024, 8.357335, 1.037197], [3.306029, 6.3134, 2.135221], [3.332676, 9.417029, 3.03475], [4.714828, 7.40376, 4.330659], [2.739065, 5.686955, 14.007362], [5.836914, 8.822232, 12.703648], [4.151748, 6.772319, 11.832565], [4.13916, 9.946702, 10.746911], [2.485508, 7.834885, 9.712914], [4.137222, 5.717936, 8.68268], [4.14799, 8.894786, 7.59166], [2.519487, 6.78287, 6.687611], [5.557605, 9.997006, 5.39993], [5.22888, 3.119804, 15.06555], [6.586381, 1.104555, 16.361096], [6.640533, 4.199765, 17.24586], [4.973922, 2.155484, 18.369046], [3.305308, 0.028751, 19.403851], [6.6064, 3.141006, 1.035448], [4.959177, 1.092209, 2.150147], [4.994957, 4.194009, 3.036307], [6.379047, 2.175854, 4.341775], [4.435327, 0.432549, 14.03948], [7.400307, 3.674021, 12.749791], [5.802589, 1.53993, 11.854539], [5.854166, 4.774228, 10.736303], [4.145649, 2.604757, 9.731206], [5.780315, 0.483768, 8.69549], [5.794765, 3.667653, 7.585467], [4.169377, 1.546596, 6.698106], [7.237343, 4.75988, 5.408308], [6.668253, 8.441892, 15.216571], [8.241497, 6.339979, 16.320248], [8.268738, 9.430516, 17.286919], [6.611075, 7.366866, 18.34529], [4.961808, 5.253647, 19.383261], [8.253451, 8.359038, 1.03539], [6.60993, 6.315614, 2.132587], [6.641229, 9.41808, 3.035734], [8.018353, 7.4019, 4.33133], [6.206624, 5.937296, 13.811082], [8.854188, 8.625862, 12.717922], [7.435413, 6.723616, 11.65806], [7.465593, 9.948036, 10.717499], [5.829257, 7.810135, 9.730188], [7.445653, 5.704605, 8.648501], [7.446808, 8.892019, 7.577629], [5.821271, 6.776257, 6.67561], [8.871258, 9.998874, 5.399911], [8.560836, 3.077594, 15.055843], [9.904211, 1.085982, 16.38036], [9.926634, 4.202248, 17.250283], [8.278868, 2.152025, 18.371608], [6.614977, 0.033503, 19.413537], [9.91223, 3.139899, 1.032389], [8.265948, 1.091412, 2.149513], [8.29952, 4.195511, 3.031768], [9.677796, 2.175533, 4.34379], [7.729891, 0.421044, 14.02773], [0.813431, 3.664803, 12.727403], [9.091935, 1.537268, 11.849311], [9.06966, 4.761326, 10.749921], [7.45537, 2.605356, 9.718117], [9.099702, 0.474518, 8.697631], [9.109448, 3.662714, 7.590822], [7.474728, 1.546934, 6.69806], [0.633809, 4.755023, 5.414695], [0.176141, 8.3569, 15.093495], [1.621984, 6.32182, 16.342912], [1.647922, 9.410332, 17.262268], [0.003433, 7.363838, 18.351414], [8.267774, 5.255707, 19.383522], [1.644138, 8.356498, 1.032142], [9.915469, 6.317915, 2.136165], [0.031786, 9.411474, 3.034621], [1.420217, 7.392719, 4.332687], [9.301249, 5.697533, 13.957968], [2.447231, 8.887418, 12.737703], [0.862097, 6.748964, 11.824271], [0.81871, 9.917684, 10.768276], [9.070471, 7.798632, 9.729655], [0.828738, 5.71011, 8.68596], [0.836192, 8.89328, 7.592792], [9.139086, 6.77888, 6.674406], [2.259755, 9.99309, 5.403579]]}, "relaxed_by_dft_angstrom": {"symbols": ["Ta", "Ta", "Ta", "Ta", "Ta", "Ta", "Ta", "Ta", "Ta", "Ta", "Ta", "Ta", "Ta", "Ta", "Ta", "Ta", "Ta", "Ta", "Ta", "Ta", "Ta", "Ta", "Ta", "Ta", "Ta", "Ta", "Ta", "Ta", "Ta", "Ta", "Ta", "Ta", "Ta", "Ta", "Ta", "Ta", "Ta", "Ta", "Ta", "Ta", "Ta", "Ta", "Ta", "Ta", "Ta", "Ta", "Ta", "Ta", "Ta", "Ta", "Ta", "Ta", "Ta", "Ta", "Ta", "Ta", "Ta", "Ta", "Ta", "Ta", "Ta", "Ta", "Ta", "Ta", "Ta", "Mn", "Ta", "Ta", "Ta", "Ta", "Ta", "Ta", "Ta", "Ta", "Ta", "Ta", "Ta", "Ta", "Ta", "Ta", "Ta", "Ta", "Ta", "Ta", "Ta", "Ta", "Ta", "Ta", "Ta", "Ta", "Ta", "Ta", "Ta", "Ta", "Ta", "Ta", "Ta", "Ta", "Ta", "Ta", "Ta", "Ta", "Ta", "Ta", "Ta", "Ta", "Ta", "Ta"], "cell": [[9.9156, 0.0, 0.0], [0.0, 10.45196, 0.0], [0.0, 0.0, 19.384134]], "positions": [[1.753473, 3.177876, 15.119049], [3.269319, 1.1089, 16.285585], [3.341368, 4.173794, 17.232797], [1.714788, 2.14721, 18.346386], [9.94909, 0.023552, 19.40387], [3.322, 3.135183, 1.024614], [1.691991, 1.072115, 2.134042], [1.712558, 4.184517, 3.038142], [3.094645, 2.146799, 4.319673], [0.868319, 0.51763, 13.975314], [4.13713, 3.740973, 12.777824], [2.504921, 1.5353, 11.902369], [2.498012, 4.7235, 10.750007], [0.815456, 2.619134, 9.728853], [2.456558, 0.492482, 8.719669], [2.474915, 3.672009, 7.59565], [0.842545, 1.557071, 6.728281], [3.943099, 4.742939, 5.413019], [3.608048, 8.298013, 15.110324], [4.966044, 6.230063, 16.305096], [4.925812, 9.449335, 17.310018], [3.348162, 7.346893, 18.361481], [1.676612, 5.255297, 19.393338], [4.963403, 8.347725, 1.044435], [3.318559, 6.312773, 2.142772], [3.36154, 9.400667, 3.06772], [4.794971, 7.357293, 4.310209], [2.649835, 5.760891, 13.979799], [5.858267, 8.753474, 12.684548], [4.093822, 6.795913, 11.825938], [4.114193, 9.946335, 10.760452], [2.458847, 7.852038, 9.717528], [4.106557, 5.721925, 8.685933], [4.118049, 8.904131, 7.59736], [2.513049, 6.777526, 6.675998], [5.546691, 10.00267, 5.396521], [5.3543, 3.035398, 15.052636], [6.632058, 1.047602, 16.391234], [6.667286, 4.196355, 17.242548], [4.975914, 2.141071, 18.347679], [3.323521, 0.021614, 19.398665], [6.623518, 3.129712, 1.039354], [4.973298, 1.075397, 2.140879], [5.005127, 4.198504, 3.026742], [6.35155, 2.180837, 4.336804], [4.568229, 0.373689, 14.032162], [7.376125, 3.665649, 12.751326], [5.758143, 1.57373, 11.827591], [5.822688, 4.784127, 10.75629], [4.119698, 2.612296, 9.737867], [5.760139, 0.494205, 8.689144], [5.779719, 3.660359, 7.590342], [4.145822, 1.552178, 6.699773], [7.170003, 4.786298, 5.386202], [6.666064, 8.474739, 15.226817], [8.265646, 6.349641, 16.311405], [8.310031, 9.404957, 17.294424], [6.636937, 7.360841, 18.335241], [4.985301, 5.241575, 19.368493], [8.273547, 8.349117, 1.034151], [6.645326, 6.294041, 2.11974], [6.658867, 9.412298, 3.037585], [8.036644, 7.382367, 4.313511], [6.238114, 5.955817, 13.795742], [8.83352, 8.598422, 12.742792], [7.396128, 6.762422, 11.643764], [7.446655, 9.964094, 10.718959], [5.799503, 7.822595, 9.722276], [7.416989, 5.709959, 8.640167], [7.428642, 8.898464, 7.580153], [5.799695, 6.783402, 6.699989], [8.904375, 9.970252, 5.419089], [8.583545, 3.065406, 15.061069], [9.939034, 1.078451, 16.412532], [9.917582, 4.219041, 17.279866], [8.293765, 2.148704, 18.382532], [6.629237, 0.023595, 19.411001], [9.932179, 3.129849, 1.041273], [8.276368, 1.090903, 2.154749], [8.319172, 4.171963, 3.054739], [9.752133, 2.134648, 4.32428], [7.635777, 0.490339, 13.955555], [0.810041, 3.659539, 12.686183], [9.046479, 1.567572, 11.809931], [9.028415, 4.790708, 10.746465], [7.423262, 2.621045, 9.704892], [9.07067, 0.480362, 8.700703], [9.076914, 3.67711, 7.578576], [7.471026, 1.544434, 6.68245], [0.593941, 4.774183, 5.393749], [0.279604, 8.322786, 15.07038], [1.646722, 6.3003, 16.371238], [1.699734, 9.405541, 17.262996], [0.025358, 7.367789, 18.362389], [8.282328, 5.247513, 19.388197], [1.673574, 8.351099, 1.04443], [9.932504, 6.297707, 2.144827], [0.038535, 9.422121, 3.030376], [1.386757, 7.414015, 4.338728], [9.385448, 5.680487, 13.978895], [2.427792, 8.903537, 12.790614], [0.845573, 6.778253, 11.812249], [0.797066, 9.924371, 10.79758], [9.037457, 7.810801, 9.743663], [0.808875, 5.718437, 8.682188], [0.826993, 8.885618, 7.614086], [9.123586, 6.788278, 6.673908], [2.199722, 10.016725, 5.402246]]}}, {"cell": "clean Σ5(210) tilt boundary", "k_mesh": [3, 5, 2], "energy_eV": -835308.8032134116, "stress_GPa": [[0.7953, 0.0157, -0.1755], [0.0157, 1.0416, 0.3076], [-0.1755, 0.3076, 0.9779]], "total_site_moment_bohr_magnetons": 0.0, "start_made_by": "relaxation in the learned potential PET-OMat", "start_angstrom": {"symbols": ["Ta", "Ta", "Ta", "Ta", "Ta", "Ta", "Ta", "Ta", "Ta", "Ta", "Ta", "Ta", "Ta", "Ta", "Ta", "Ta", "Ta", "Ta", "Ta", "Ta", "Ta", "Ta", "Ta", "Ta", "Ta", "Ta", "Ta", "Ta", "Ta", "Ta", "Ta", "Ta", "Ta", "Ta", "Ta", "Ta", "Ta", "Ta", "Ta", "Ta", "Ta", "Ta", "Ta", "Ta", "Ta", "Ta", "Ta", "Ta", "Ta", "Ta", "Ta", "Ta", "Ta", "Ta", "Ta", "Ta", "Ta", "Ta", "Ta", "Ta", "Ta", "Ta", "Ta", "Ta", "Ta", "Ta", "Ta", "Ta", "Ta", "Ta", "Ta", "Ta", "Ta", "Ta", "Ta", "Ta", "Ta", "Ta", "Ta", "Ta", "Ta", "Ta", "Ta", "Ta"], "cell": [[9.9156, 0.0, 0.0], [0.0, 7.390652, -0.0], [-0.110173, -1.354953, 21.16825]], "positions": [[2.331821, 5.720113, 16.46456], [0.707757, 3.437848, 17.27122], [2.367544, 1.198331, 17.72173], [0.707716, -0.966713, 18.577754], [2.358245, 4.180233, 19.387665], [0.709623, 1.94522, 20.054784], [2.362654, -0.242961, 20.779695], [0.817582, 6.259807, 0.418793], [2.470614, 4.071626, 1.143704], [0.821991, 1.836613, 1.810823], [2.47252, 6.983559, 2.620734], [0.812692, 4.818515, 3.476759], [2.47248, 2.578999, 3.927269], [0.848415, 0.296733, 4.733928], [2.388651, 2.924441, 15.149951], [0.732901, 0.554519, 15.19056], [2.448808, 5.698879, 13.828199], [0.764346, 3.420771, 13.027837], [2.407358, 1.151519, 12.613244], [0.765947, 6.351472, 11.695096], [2.420421, 4.150055, 10.894097], [0.759815, 1.866792, 10.304392], [2.41429, -0.334626, 9.503392], [0.772878, 4.865328, 8.585244], [2.41589, 2.596075, 8.170651], [0.731429, 0.317967, 7.370289], [2.447335, 5.462327, 6.007928], [0.791585, 3.092405, 6.048538], [5.637021, 5.720113, 16.46456], [4.012957, 3.437848, 17.27122], [5.672744, 1.198331, 17.72173], [4.012916, -0.966713, 18.577754], [5.663445, 4.180233, 19.387665], [4.014823, 1.94522, 20.054784], [5.667854, -0.242961, 20.779695], [4.122782, 6.259807, 0.418793], [5.775814, 4.071626, 1.143704], [4.127191, 1.836613, 1.810823], [5.77772, 6.983559, 2.620734], [4.117892, 4.818515, 3.476759], [5.77768, 2.578999, 3.927269], [4.153615, 0.296733, 4.733928], [5.693851, 2.924441, 15.149951], [4.038101, 0.554519, 15.19056], [5.754008, 5.698879, 13.828199], [4.069546, 3.420771, 13.027837], [5.712558, 1.151519, 12.613244], [4.071147, 6.351472, 11.695096], [5.725621, 4.150055, 10.894097], [4.065015, 1.866792, 10.304392], [5.71949, -0.334626, 9.503392], [4.078078, 4.865328, 8.585244], [5.72109, 2.596075, 8.170651], [4.036629, 0.317967, 7.370289], [5.752535, 5.462327, 6.007928], [4.096785, 3.092405, 6.048538], [8.942221, 5.720113, 16.46456], [7.318157, 3.437848, 17.27122], [8.977944, 1.198331, 17.72173], [7.318116, -0.966713, 18.577754], [8.968645, 4.180233, 19.387665], [7.320023, 1.94522, 20.054784], [8.973054, -0.242961, 20.779695], [7.427982, 6.259807, 0.418793], [9.081014, 4.071626, 1.143704], [7.432391, 1.836613, 1.810823], [9.08292, 6.983559, 2.620734], [7.423092, 4.818515, 3.476759], [9.08288, 2.578999, 3.927269], [7.458815, 0.296733, 4.733928], [8.999051, 2.924441, 15.149951], [7.343301, 0.554519, 15.19056], [9.059208, 5.698879, 13.828199], [7.374746, 3.420771, 13.027837], [9.017758, 1.151519, 12.613244], [7.376347, 6.351472, 11.695096], [9.030821, 4.150055, 10.894097], [7.370215, 1.866792, 10.304392], [9.02469, -0.334626, 9.503392], [7.383278, 4.865328, 8.585244], [9.02629, 2.596075, 8.170651], [7.341829, 0.317967, 7.370289], [9.057735, 5.462327, 6.007928], [7.401985, 3.092405, 6.048538]]}, "relaxed_by_dft_angstrom": {"symbols": ["Ta", "Ta", "Ta", "Ta", "Ta", "Ta", "Ta", "Ta", "Ta", "Ta", "Ta", "Ta", "Ta", "Ta", "Ta", "Ta", "Ta", "Ta", "Ta", "Ta", "Ta", "Ta", "Ta", "Ta", "Ta", "Ta", "Ta", "Ta", "Ta", "Ta", "Ta", "Ta", "Ta", "Ta", "Ta", "Ta", "Ta", "Ta", "Ta", "Ta", "Ta", "Ta", "Ta", "Ta", "Ta", "Ta", "Ta", "Ta", "Ta", "Ta", "Ta", "Ta", "Ta", "Ta", "Ta", "Ta", "Ta", "Ta", "Ta", "Ta", "Ta", "Ta", "Ta", "Ta", "Ta", "Ta", "Ta", "Ta", "Ta", "Ta", "Ta", "Ta", "Ta", "Ta", "Ta", "Ta", "Ta", "Ta", "Ta", "Ta", "Ta", "Ta", "Ta", "Ta"], "cell": [[9.9156, 0.0, 0.0], [0.0, 7.390652, 0.0], [-0.110173, -1.354953, 21.16825]], "positions": [[2.364726, 5.75536, 16.463257], [0.719216, 3.47511, 17.212908], [2.372584, 1.212873, 17.732911], [0.716067, -0.950375, 18.573926], [2.365039, 4.183487, 19.363281], [0.711628, 1.952813, 20.061091], [2.363083, -0.239271, 20.784407], [0.817154, 6.256117, 0.414081], [2.468608, 4.064034, 1.137398], [0.815198, 1.833359, 1.835207], [2.464169, 6.967221, 2.624562], [0.807653, 4.803973, 3.465577], [2.461021, 2.541736, 3.985581], [0.815511, 0.261486, 4.735232], [2.391079, 2.833322, 15.153283], [0.73687, 0.506057, 15.173899], [2.424393, 5.732761, 13.83112], [0.758031, 3.450797, 13.090516], [2.407962, 1.176406, 12.5863], [0.762352, 6.370511, 11.702015], [2.417459, 4.134384, 10.928939], [0.762777, 1.882463, 10.269549], [2.417885, -0.353665, 9.496474], [0.772275, 4.84044, 8.612188], [2.422205, 2.56605, 8.107973], [0.755844, 0.284086, 7.367368], [2.443366, 5.51079, 6.024589], [0.789157, 3.183525, 6.045205], [5.669926, 5.75536, 16.463257], [4.024416, 3.47511, 17.212908], [5.677784, 1.212873, 17.732911], [4.021267, -0.950375, 18.573926], [5.670239, 4.183487, 19.363281], [4.016828, 1.952813, 20.061091], [5.668283, -0.239271, 20.784407], [4.122354, 6.256117, 0.414081], [5.773808, 4.064034, 1.137398], [4.120398, 1.833359, 1.835207], [5.769369, 6.967221, 2.624562], [4.112853, 4.803973, 3.465577], [5.766221, 2.541736, 3.985581], [4.120711, 0.261486, 4.735232], [5.696279, 2.833322, 15.153283], [4.04207, 0.506057, 15.173899], [5.729593, 5.732761, 13.83112], [4.063231, 3.450797, 13.090516], [5.713162, 1.176406, 12.5863], [4.067552, 6.370511, 11.702015], [5.722659, 4.134384, 10.928939], [4.067977, 1.882463, 10.269549], [5.723085, -0.353665, 9.496474], [4.077475, 4.84044, 8.612188], [5.727405, 2.56605, 8.107973], [4.061044, 0.284086, 7.367368], [5.748566, 5.51079, 6.024589], [4.094357, 3.183525, 6.045205], [8.975126, 5.75536, 16.463257], [7.329616, 3.47511, 17.212908], [8.982984, 1.212873, 17.732911], [7.326467, -0.950375, 18.573926], [8.975439, 4.183487, 19.363281], [7.322028, 1.952813, 20.061091], [8.973483, -0.239271, 20.784407], [7.427554, 6.256117, 0.414081], [9.079008, 4.064034, 1.137398], [7.425598, 1.833359, 1.835207], [9.074569, 6.967221, 2.624562], [7.418053, 4.803973, 3.465577], [9.071421, 2.541736, 3.985581], [7.425911, 0.261486, 4.735232], [9.001479, 2.833322, 15.153283], [7.34727, 0.506057, 15.173899], [9.034793, 5.732761, 13.83112], [7.368431, 3.450797, 13.090516], [9.018362, 1.176406, 12.5863], [7.372752, 6.370511, 11.702015], [9.027859, 4.134384, 10.928939], [7.373177, 1.882463, 10.269549], [9.028285, -0.353665, 9.496474], [7.382675, 4.84044, 8.612188], [9.032605, 2.56605, 8.107973], [7.366244, 0.284086, 7.367368], [9.053766, 5.51079, 6.024589], [7.399557, 3.183525, 6.045205]]}}, {"cell": "Σ5(210) tilt boundary with one Mn", "site": "interstitial, 9 neighbours at 2.40–2.87 Å and the next at 3.33", "energy_from_the_grain_eV": -0.768, "dft_version": "0.2.0", "k_mesh": [3, 5, 2], "energy_eV": -839213.1791243142, "stress_GPa": [[-0.7189, -0.004, -0.1947], [-0.004, 0.2645, 0.1297], [-0.1947, 0.1297, -0.6733]], "total_site_moment_bohr_magnetons": 0.0, "start_made_by": "relaxation in the learned potential PET-OMat", "start_angstrom": {"symbols": ["Ta", "Ta", "Ta", "Ta", "Ta", "Ta", "Ta", "Ta", "Ta", "Ta", "Ta", "Ta", "Ta", "Ta", "Ta", "Ta", "Ta", "Ta", "Ta", "Ta", "Ta", "Ta", "Ta", "Ta", "Ta", "Ta", "Ta", "Ta", "Ta", "Ta", "Ta", "Ta", "Ta", "Ta", "Ta", "Ta", "Ta", "Ta", "Ta", "Ta", "Ta", "Ta", "Ta", "Ta", "Ta", "Ta", "Ta", "Ta", "Ta", "Ta", "Ta", "Ta", "Ta", "Ta", "Ta", "Ta", "Ta", "Ta", "Ta", "Ta", "Ta", "Ta", "Ta", "Ta", "Ta", "Ta", "Ta", "Ta", "Ta", "Ta", "Ta", "Ta", "Ta", "Ta", "Ta", "Ta", "Ta", "Ta", "Ta", "Ta", "Ta", "Ta", "Ta", "Ta", "Mn"], "cell": [[9.9156, 0.0, 0.0], [0.0, 7.390652, 0.0], [-0.110173, -1.354953, 21.16825]], "positions": [[2.350016, 5.740677, 16.476224], [0.710805, 3.447109, 17.211983], [2.369765, 1.183669, 17.726525], [0.704664, -0.983506, 18.565138], [2.355634, 4.136015, 19.347752], [0.702156, 1.905316, 20.044572], [2.353044, -0.289557, 20.771049], [0.815776, 6.188787, 0.369731], [2.458383, 3.996858, 1.124547], [0.812161, 1.773413, 1.793323], [2.462752, 6.887763, 2.580028], [0.789074, 4.744957, 3.439771], [2.429299, 2.451136, 3.989429], [0.752214, 0.160306, 4.618043], [2.38418, 2.824152, 15.167009], [0.734873, 0.506964, 15.177811], [2.411072, 5.753538, 13.869627], [0.764916, 3.505634, 13.102986], [2.410232, 1.229998, 12.624709], [0.748655, 6.434348, 11.720234], [2.433687, 4.216474, 10.970575], [0.78983, 1.940582, 10.319021], [2.464374, -0.271949, 9.679469], [0.807456, 4.946242, 8.629514], [2.463543, 2.707286, 8.176468], [1.261383, 0.290689, 7.353888], [2.461317, 5.395798, 5.907755], [0.7649, 3.178016, 6.053184], [5.652732, 5.740609, 16.475458], [4.020098, 3.447083, 17.206352], [5.671053, 1.184044, 17.7265], [4.010969, -0.987884, 18.57616], [5.656819, 4.136171, 19.347804], [4.004933, 1.903257, 20.046585], [5.650119, -0.289542, 20.770913], [4.107227, 6.192301, 0.386678], [5.753476, 3.996767, 1.124674], [4.099795, 1.768406, 1.832058], [5.730513, 6.886498, 2.57889], [4.09878, 4.714321, 3.442889], [5.751858, 2.450827, 3.989484], [4.070431, 0.153356, 4.796008], [5.716699, 2.82359, 15.167553], [4.048651, 0.496508, 15.141483], [5.770278, 5.754086, 13.870129], [4.079089, 3.503706, 13.13946], [5.744064, 1.230171, 12.625233], [4.084779, 6.441567, 11.824643], [5.742248, 4.216171, 10.970064], [4.092535, 1.990087, 10.366102], [5.724013, -0.272008, 9.678743], [4.093598, 4.951687, 8.617902], [5.737035, 2.706253, 8.175696], [4.117605, 0.328199, 7.525168], [5.728208, 5.394992, 5.907643], [4.094847, 3.026519, 6.067507], [8.960517, 5.740332, 16.457228], [7.32769, 3.450991, 17.212191], [8.977411, 1.184059, 17.729309], [7.316895, -0.983309, 18.56466], [8.964117, 4.139044, 19.345518], [7.307892, 1.905315, 20.044311], [8.959309, -0.290053, 20.754657], [7.399524, 6.188771, 0.369495], [9.063706, 4.002611, 1.120229], [7.387415, 1.772911, 1.793566], [9.054443, 6.908768, 2.489048], [7.409629, 4.744259, 3.440442], [9.049119, 2.452491, 3.915717], [7.387335, 0.160232, 4.616962], [9.005514, 2.843176, 15.157683], [7.360624, 0.505177, 15.177807], [9.050563, 5.766522, 13.835539], [7.393532, 3.506505, 13.10058], [9.034576, 1.230752, 12.60483], [7.419116, 6.433504, 11.721197], [9.045981, 4.200058, 10.911755], [7.393862, 1.940012, 10.318479], [9.051689, -0.264207, 9.321085], [7.37659, 4.94599, 8.628326], [9.058289, 2.58622, 8.184613], [6.975567, 0.289688, 7.352836], [9.052183, 5.601055, 6.239698], [7.426161, 3.176554, 6.052721], [9.054223, 0.969304, 6.308592]]}, "relaxed_by_dft_angstrom": {"symbols": ["Ta", "Ta", "Ta", "Ta", "Ta", "Ta", "Ta", "Ta", "Ta", "Ta", "Ta", "Ta", "Ta", "Ta", "Ta", "Ta", "Ta", "Ta", "Ta", "Ta", "Ta", "Ta", "Ta", "Ta", "Ta", "Ta", "Ta", "Ta", "Ta", "Ta", "Ta", "Ta", "Ta", "Ta", "Ta", "Ta", "Ta", "Ta", "Ta", "Ta", "Ta", "Ta", "Ta", "Ta", "Ta", "Ta", "Ta", "Ta", "Ta", "Ta", "Ta", "Ta", "Ta", "Ta", "Ta", "Ta", "Ta", "Ta", "Ta", "Ta", "Ta", "Ta", "Ta", "Ta", "Ta", "Ta", "Ta", "Ta", "Ta", "Ta", "Ta", "Ta", "Ta", "Ta", "Ta", "Ta", "Ta", "Ta", "Ta", "Ta", "Ta", "Ta", "Ta", "Ta", "Mn"], "cell": [[9.9156, 0.0, 0.0], [0.0, 7.390652, 0.0], [-0.110173, -1.354953, 21.16825]], "positions": [[2.356309, 5.705464, 16.462612], [0.71387, 3.425094, 17.228917], [2.372538, 1.166304, 17.726187], [0.710585, -0.997874, 18.560382], [2.362168, 4.138561, 19.357075], [0.70971, 1.907374, 20.049571], [2.366347, -0.286305, 20.767251], [0.819873, 6.202899, 0.372829], [2.468466, 4.020361, 1.125136], [0.824175, 1.787109, 1.788398], [2.484199, 6.915435, 2.591398], [0.812037, 4.776386, 3.461191], [2.447807, 2.499252, 3.967895], [0.797376, 0.203595, 4.618826], [2.378379, 2.825952, 15.171967], [0.732365, 0.508951, 15.187503], [2.405803, 5.758845, 13.850928], [0.752759, 3.500718, 13.114997], [2.410188, 1.226391, 12.615332], [0.745883, 6.422189, 11.710522], [2.422824, 4.200453, 10.977645], [0.783718, 1.921663, 10.311798], [2.468758, -0.292952, 9.643975], [0.792476, 4.925759, 8.62384], [2.465937, 2.702571, 8.182971], [1.155181, 0.3033, 7.403399], [2.463418, 5.386544, 5.95417], [0.756777, 3.127623, 6.05654], [5.663328, 5.705998, 16.461619], [4.021499, 3.425788, 17.219754], [5.672354, 1.166445, 17.726184], [4.017211, -0.997906, 18.566866], [5.663557, 4.138585, 19.357507], [4.012231, 1.904205, 20.049969], [5.655613, -0.286779, 20.767431], [4.117484, 6.205822, 0.390502], [5.763719, 4.020359, 1.125006], [4.114214, 1.793886, 1.819368], [5.738707, 6.913805, 2.588907], [4.108504, 4.737441, 3.445938], [5.765364, 2.497189, 3.966862], [4.108249, 0.181004, 4.770421], [5.712172, 2.828241, 15.17206], [4.04412, 0.501559, 15.175398], [5.749573, 5.760457, 13.84965], [4.067267, 3.500691, 13.143945], [5.722554, 1.226594, 12.615731], [4.072641, 6.425928, 11.795243], [5.727947, 4.200328, 10.975957], [4.077018, 1.975539, 10.349024], [5.6901, -0.291458, 9.6392], [4.081539, 4.921992, 8.626727], [5.706886, 2.705405, 8.184925], [4.084578, 0.342238, 7.457178], [5.730529, 5.385714, 5.955285], [4.098536, 3.044195, 6.04938], [8.967874, 5.70559, 16.440452], [7.329258, 3.42604, 17.230007], [8.980038, 1.164941, 17.73093], [7.324025, -0.997912, 18.560461], [8.971052, 4.135478, 19.355242], [7.314259, 1.907143, 20.049412], [8.969222, -0.284593, 20.749965], [7.416425, 6.202239, 0.372195], [9.073894, 4.009821, 1.13195], [7.404827, 1.786844, 1.78788], [9.070797, 6.933664, 2.510158], [7.406323, 4.773176, 3.461375], [9.065888, 2.513139, 3.879656], [7.417408, 0.199787, 4.611586], [9.00142, 2.848393, 15.165715], [7.35448, 0.509444, 15.190152], [9.034143, 5.788522, 13.814904], [7.381417, 3.500796, 13.113493], [9.024008, 1.231355, 12.595205], [7.397961, 6.421932, 11.708838], [9.033465, 4.187369, 10.918846], [7.372208, 1.922278, 10.311246], [9.035543, -0.282913, 9.375081], [7.37382, 4.929447, 8.622355], [9.042652, 2.602578, 8.220411], [7.013092, 0.309514, 7.390546], [9.053087, 5.566499, 6.191631], [7.435605, 3.128263, 6.055511], [9.050467, 0.941424, 6.282724]]}}, {"cell": "Σ5(210) tilt boundary with one Mn", "site": "in place of one Ta, 0.1 Å from site 2, 12 neighbours at 2.65–3.29 Å and the next at 4.40, +3.0 µB", "energy_from_the_grain_eV": -0.672, "dft_version": "0.2.0", "k_mesh": [3, 5, 2], "energy_eV": -829268.8095193935, "stress_GPa": [[1.5416, 0.0046, -0.2062], [0.0046, 1.588, 0.2841], [-0.2062, 0.2841, 1.8194]], "total_site_moment_bohr_magnetons": 2.07, "start_made_by": "relaxation in the learned potential PET-OMat", "start_angstrom": {"symbols": ["Ta", "Ta", "Ta", "Ta", "Ta", "Ta", "Ta", "Ta", "Ta", "Ta", "Ta", "Ta", "Ta", "Ta", "Ta", "Ta", "Ta", "Ta", "Ta", "Ta", "Ta", "Ta", "Ta", "Ta", "Ta", "Ta", "Ta", "Mn", "Ta", "Ta", "Ta", "Ta", "Ta", "Ta", "Ta", "Ta", "Ta", "Ta", "Ta", "Ta", "Ta", "Ta", "Ta", "Ta", "Ta", "Ta", "Ta", "Ta", "Ta", "Ta", "Ta", "Ta", "Ta", "Ta", "Ta", "Ta", "Ta", "Ta", "Ta", "Ta", "Ta", "Ta", "Ta", "Ta", "Ta", "Ta", "Ta", "Ta", "Ta", "Ta", "Ta", "Ta", "Ta", "Ta", "Ta", "Ta", "Ta", "Ta", "Ta", "Ta", "Ta", "Ta", "Ta", "Ta"], "cell": [[9.9156, 0.0, 0.0], [0.0, 7.390652, 0.0], [-0.110173, -1.354953, 21.16825]], "positions": [[2.353638, 5.764575, 16.467743], [0.71658, 3.478066, 17.222212], [2.371101, 1.213425, 17.743212], [0.712801, -0.951696, 18.598317], [2.361785, 4.183894, 19.379901], [0.709325, 1.95186, 20.087761], [2.361356, -0.236601, 20.816857], [0.813696, 6.253495, 0.436049], [2.468029, 4.051864, 1.169654], [0.811278, 1.847773, 1.906935], [2.458781, 6.974711, 2.644478], [0.804963, 4.801349, 3.461571], [2.3803, 2.547877, 4.155854], [0.811515, 0.224637, 4.740398], [2.392458, 2.851673, 15.153416], [0.741556, 0.522228, 15.155511], [2.444177, 5.741976, 13.826156], [0.76701, 3.449053, 13.074939], [2.414494, 1.182449, 12.559676], [0.77165, 6.368595, 11.681658], [2.429062, 4.115484, 10.914245], [0.771645, 1.896392, 10.202611], [2.422873, -0.351504, 9.470168], [0.779539, 4.838645, 8.634861], [2.35422, 2.577966, 7.939582], [0.769258, 0.26179, 7.355081], [2.367801, 5.408235, 6.064149], [0.791168, 3.387383, 6.052806], [5.659102, 5.762527, 16.465575], [4.021167, 3.476984, 17.222544], [5.677547, 1.213003, 17.742564], [4.019682, -0.951828, 18.594091], [5.666771, 4.179905, 19.383037], [4.013983, 1.947817, 20.08401], [5.665608, -0.239026, 20.812674], [4.11997, 6.257671, 0.436616], [5.771101, 4.059552, 1.166804], [4.095867, 1.838757, 1.882595], [5.766493, 6.964111, 2.648887], [4.080621, 4.788573, 3.488291], [5.764401, 2.527981, 3.983066], [4.095521, 0.259276, 4.743563], [5.699181, 2.847763, 15.156833], [4.046479, 0.520614, 15.161903], [5.749344, 5.738807, 13.823719], [4.072139, 3.445037, 13.08054], [5.719088, 1.17845, 12.570191], [4.075985, 6.370972, 11.683434], [5.731956, 4.125328, 10.917338], [4.053734, 1.883549, 10.22849], [5.731196, -0.361272, 9.474514], [4.05411, 4.818912, 8.613383], [5.735849, 2.555771, 8.118497], [4.05564, 0.281177, 7.363111], [5.75073, 5.554975, 6.053651], [4.165369, 3.206934, 6.049216], [8.965491, 5.764256, 16.467961], [7.327912, 3.477014, 17.222317], [8.983635, 1.213114, 17.743092], [7.321455, -0.952215, 18.594357], [8.971098, 4.183732, 19.379902], [7.320533, 1.94734, 20.084444], [8.969517, -0.236937, 20.817873], [7.423991, 6.256876, 0.437483], [9.074241, 4.05044, 1.169386], [7.443914, 1.837498, 1.884885], [9.073301, 6.972853, 2.646679], [7.446661, 4.785449, 3.486136], [9.147566, 2.543444, 4.166341], [7.437962, 0.25176, 4.744741], [9.006231, 2.850863, 15.153526], [7.351499, 0.520037, 15.159865], [9.055563, 5.741637, 13.82665], [7.377303, 3.444828, 13.080516], [9.025276, 1.182373, 12.560543], [7.382281, 6.372044, 11.684726], [9.033034, 4.116929, 10.913722], [7.403648, 1.884614, 10.231217], [9.040408, -0.349708, 9.471909], [7.419206, 4.823707, 8.611041], [9.119722, 2.580535, 7.947372], [7.399556, 0.287966, 7.364769], [9.134032, 5.407246, 6.050962], [7.333691, 3.207608, 6.051075]]}, "relaxed_by_dft_angstrom": {"symbols": ["Ta", "Ta", "Ta", "Ta", "Ta", "Ta", "Ta", "Ta", "Ta", "Ta", "Ta", "Ta", "Ta", "Ta", "Ta", "Ta", "Ta", "Ta", "Ta", "Ta", "Ta", "Ta", "Ta", "Ta", "Ta", "Ta", "Ta", "Mn", "Ta", "Ta", "Ta", "Ta", "Ta", "Ta", "Ta", "Ta", "Ta", "Ta", "Ta", "Ta", "Ta", "Ta", "Ta", "Ta", "Ta", "Ta", "Ta", "Ta", "Ta", "Ta", "Ta", "Ta", "Ta", "Ta", "Ta", "Ta", "Ta", "Ta", "Ta", "Ta", "Ta", "Ta", "Ta", "Ta", "Ta", "Ta", "Ta", "Ta", "Ta", "Ta", "Ta", "Ta", "Ta", "Ta", "Ta", "Ta", "Ta", "Ta", "Ta", "Ta", "Ta", "Ta", "Ta", "Ta"], "cell": [[9.9156, 0.0, 0.0], [0.0, 7.390652, 0.0], [-0.110173, -1.354953, 21.16825]], "positions": [[2.369602, 5.755374, 16.470717], [0.72423, 3.471964, 17.216701], [2.376378, 1.213778, 17.741985], [0.71973, -0.951925, 18.587402], [2.368011, 4.183262, 19.374648], [0.714157, 1.95629, 20.080116], [2.366676, -0.236704, 20.802763], [0.819237, 6.262166, 0.429014], [2.467553, 4.05797, 1.166564], [0.816115, 1.837297, 1.875761], [2.462731, 6.975236, 2.642619], [0.80777, 4.805655, 3.473176], [2.425858, 2.560866, 4.045132], [0.816711, 0.263613, 4.746586], [2.393518, 2.833346, 15.151842], [0.7401, 0.503962, 15.164444], [2.420692, 5.724237, 13.832006], [0.757781, 3.436907, 13.078527], [2.413316, 1.169673, 12.573401], [0.762704, 6.368443, 11.70104], [2.416028, 4.120462, 10.914187], [0.766823, 1.87982, 10.234232], [2.419172, -0.355924, 9.491665], [0.775126, 4.834462, 8.615346], [2.390705, 2.576392, 8.05136], [0.765047, 0.27165, 7.369382], [2.411272, 5.482701, 6.038589], [0.791116, 3.249649, 6.049612], [5.677245, 5.75929, 16.477841], [4.029666, 3.473878, 17.219138], [5.681615, 1.213571, 17.740625], [4.023901, -0.951876, 18.588751], [5.673585, 4.181611, 19.377543], [4.017797, 1.953381, 20.078778], [5.67086, -0.236747, 20.804983], [4.121741, 6.257186, 0.435956], [5.775577, 4.064149, 1.158565], [4.1234, 1.833268, 1.862507], [5.770637, 6.9732, 2.642988], [4.100181, 4.803461, 3.477817], [5.765711, 2.547707, 4.011916], [4.101248, 0.291254, 4.749836], [5.699182, 2.830726, 15.155254], [4.045266, 0.506691, 15.167429], [5.722116, 5.719812, 13.837938], [4.062646, 3.433793, 13.082138], [5.715006, 1.169867, 12.572621], [4.06861, 6.359709, 11.695183], [5.72339, 4.123903, 10.923648], [4.073172, 1.877672, 10.244099], [5.726868, -0.360213, 9.488472], [4.063373, 4.826705, 8.614704], [5.732782, 2.566563, 8.088696], [4.057523, 0.302776, 7.369507], [5.749055, 5.532242, 6.047102], [4.084123, 3.217639, 6.050526], [8.984227, 5.756282, 16.471081], [7.334695, 3.474119, 17.219332], [8.986542, 1.213634, 17.741729], [7.331235, -0.952102, 18.589528], [8.979377, 4.183052, 19.374956], [7.326459, 1.952975, 20.078558], [8.974671, -0.236852, 20.803282], [7.432192, 6.25708, 0.435927], [9.083083, 4.057905, 1.166859], [7.425529, 1.833489, 1.863749], [9.078283, 6.975568, 2.642638], [7.432878, 4.80288, 3.477516], [9.106932, 2.561124, 4.047373], [7.442029, 0.291233, 4.748972], [9.004057, 2.834027, 15.151537], [7.351292, 0.506666, 15.163366], [9.024005, 5.723676, 13.832514], [7.368019, 3.433658, 13.081471], [9.018405, 1.169785, 12.573409], [7.372477, 6.360316, 11.696008], [9.031362, 4.120812, 10.914526], [7.374954, 1.877708, 10.245213], [9.034308, -0.356, 9.491524], [7.4007, 4.827851, 8.614507], [9.07272, 2.576136, 8.053751], [7.392902, 0.303669, 7.368521], [9.0877, 5.483488, 6.038398], [7.413949, 3.219197, 6.048806]]}}, {"cell": "Σ5(210) tilt boundary with one Mn", "site": "in place of one Ta, 0.2 Å from site 4, 12 neighbours at 2.53–3.31 Å and the next at 3.83", "energy_from_the_grain_eV": -0.5, "dft_version": "0.2.0", "k_mesh": [3, 5, 2], "energy_eV": -829268.6406353005, "stress_GPa": [[2.0672, 0.0147, -0.1456], [0.0147, 1.8471, 0.3531], [-0.1456, 0.3531, 1.726]], "total_site_moment_bohr_magnetons": -0.0, "start_made_by": "relaxation in the learned potential PET-OMat", "start_angstrom": {"symbols": ["Ta", "Mn", "Ta", "Ta", "Ta", "Ta", "Ta", "Ta", "Ta", "Ta", "Ta", "Ta", "Ta", "Ta", "Ta", "Ta", "Ta", "Ta", "Ta", "Ta", "Ta", "Ta", "Ta", "Ta", "Ta", "Ta", "Ta", "Ta", "Ta", "Ta", "Ta", "Ta", "Ta", "Ta", "Ta", "Ta", "Ta", "Ta", "Ta", "Ta", "Ta", "Ta", "Ta", "Ta", "Ta", "Ta", "Ta", "Ta", "Ta", "Ta", "Ta", "Ta", "Ta", "Ta", "Ta", "Ta", "Ta", "Ta", "Ta", "Ta", "Ta", "Ta", "Ta", "Ta", "Ta", "Ta", "Ta", "Ta", "Ta", "Ta", "Ta", "Ta", "Ta", "Ta", "Ta", "Ta", "Ta", "Ta", "Ta", "Ta", "Ta", "Ta", "Ta", "Ta"], "cell": [[9.9156, 0.0, 0.0], [0.0, 7.390652, 0.0], [-0.110173, -1.354953, 21.16825]], "positions": [[2.181925, 5.66816, 16.493546], [0.709165, 3.463337, 17.292631], [2.296552, 1.263111, 17.742951], [0.699311, -0.94595, 18.607014], [2.299229, 4.150439, 19.303812], [0.699449, 1.934654, 20.097128], [2.365415, -0.256125, 20.775035], [0.804375, 6.242329, 0.397094], [2.464773, 4.062137, 1.128556], [0.806691, 1.821333, 1.834911], [2.459806, 6.958758, 2.616397], [0.803964, 4.796149, 3.460256], [2.459245, 2.533724, 3.985752], [0.80618, 0.256503, 4.729977], [2.245557, 2.85178, 15.263076], [0.741857, 0.4501, 15.013246], [2.50187, 5.731722, 13.866621], [0.791476, 3.465702, 13.089684], [2.433243, 1.184241, 12.589669], [0.788622, 6.395748, 11.735401], [2.453556, 4.144792, 10.947316], [0.782399, 1.893974, 10.28199], [2.435031, -0.346027, 9.51143], [0.789033, 4.846882, 8.62393], [2.441075, 2.573477, 8.117915], [0.777183, 0.287088, 7.371895], [2.450174, 5.509108, 6.021942], [0.798068, 3.184145, 6.050787], [5.627051, 5.777719, 16.449597], [3.991729, 3.493533, 17.198492], [5.662327, 1.226249, 17.728216], [3.983257, -0.942203, 18.5412], [5.651565, 4.184578, 19.340651], [3.995757, 1.950285, 20.039086], [5.656202, -0.247527, 20.761639], [4.108532, 6.249253, 0.386515], [5.764747, 4.061909, 1.119941], [4.113867, 1.826755, 1.827678], [5.76203, 6.964211, 2.607881], [4.110726, 4.798506, 3.459046], [5.763545, 2.537078, 3.982328], [4.115969, 0.255748, 4.731623], [5.684721, 2.795708, 15.167539], [4.008824, 0.503568, 15.213676], [5.779851, 5.729624, 13.837002], [4.063529, 3.445522, 13.140952], [5.737434, 1.196312, 12.61857], [4.094684, 6.376735, 11.715446], [5.750991, 4.133729, 10.967497], [4.094195, 1.894608, 10.286464], [5.743251, -0.345924, 9.508771], [4.097546, 4.844787, 8.630689], [5.745802, 2.572872, 8.119733], [4.081678, 0.286204, 7.373504], [5.755057, 5.505789, 6.036188], [4.102531, 3.182268, 6.051301], [8.999064, 5.737587, 16.488862], [7.322704, 3.489308, 17.191107], [9.038028, 1.275003, 17.739933], [7.316786, -0.934675, 18.546675], [9.009428, 4.152212, 19.298132], [7.318878, 1.955938, 20.039133], [8.947148, -0.254198, 20.776729], [7.419212, 6.248785, 0.385708], [9.063901, 4.062175, 1.128272], [7.415415, 1.82697, 1.827861], [9.06449, 6.959688, 2.615574], [7.413812, 4.798707, 3.459564], [9.06739, 2.533348, 3.986848], [7.413417, 0.254438, 4.731387], [9.192395, 2.908618, 15.296605], [7.383246, 0.530168, 15.221993], [9.05199, 5.737862, 13.855543], [7.421646, 3.446839, 13.170433], [9.027868, 1.195683, 12.59288], [7.393984, 6.379315, 11.714647], [9.038523, 4.144238, 10.95542], [7.391195, 1.897593, 10.288274], [9.050639, -0.34554, 9.510479], [7.398299, 4.844351, 8.633505], [9.050743, 2.574257, 8.118657], [7.389701, 0.286456, 7.373148], [9.06011, 5.507723, 6.027659], [7.406765, 3.181221, 6.052091]]}, "relaxed_by_dft_angstrom": {"symbols": ["Ta", "Mn", "Ta", "Ta", "Ta", "Ta", "Ta", "Ta", "Ta", "Ta", "Ta", "Ta", "Ta", "Ta", "Ta", "Ta", "Ta", "Ta", "Ta", "Ta", "Ta", "Ta", "Ta", "Ta", "Ta", "Ta", "Ta", "Ta", "Ta", "Ta", "Ta", "Ta", "Ta", "Ta", "Ta", "Ta", "Ta", "Ta", "Ta", "Ta", "Ta", "Ta", "Ta", "Ta", "Ta", "Ta", "Ta", "Ta", "Ta", "Ta", "Ta", "Ta", "Ta", "Ta", "Ta", "Ta", "Ta", "Ta", "Ta", "Ta", "Ta", "Ta", "Ta", "Ta", "Ta", "Ta", "Ta", "Ta", "Ta", "Ta", "Ta", "Ta", "Ta", "Ta", "Ta", "Ta", "Ta", "Ta", "Ta", "Ta", "Ta", "Ta", "Ta", "Ta"], "cell": [[9.9156, 0.0, 0.0], [0.0, 7.390652, 0.0], [-0.110173, -1.354953, 21.16825]], "positions": [[2.182289, 5.612768, 16.495921], [0.711456, 3.4444, 17.374306], [2.311818, 1.235013, 17.766347], [0.709674, -0.972094, 18.607541], [2.312747, 4.139035, 19.31919], [0.707534, 1.920426, 20.111898], [2.373514, -0.273196, 20.769799], [0.811974, 6.231643, 0.413213], [2.471632, 4.047442, 1.13568], [0.811323, 1.813988, 1.83582], [2.464881, 6.953703, 2.6115], [0.805635, 4.791531, 3.465124], [2.45788, 2.52536, 3.995296], [0.809442, 0.249431, 4.718147], [2.186022, 2.892452, 15.328446], [0.73969, 0.481182, 14.940192], [2.454161, 5.762817, 13.84556], [0.77449, 3.468028, 13.063151], [2.427423, 1.208706, 12.577307], [0.777631, 6.411066, 11.701693], [2.456714, 4.164602, 10.952001], [0.778191, 1.914814, 10.277018], [2.436826, -0.329432, 9.490655], [0.78491, 4.871264, 8.630282], [2.440178, 2.606116, 8.12273], [0.778697, 0.325675, 7.356726], [2.447894, 5.521001, 6.060634], [0.79571, 3.197847, 6.056078], [5.659859, 5.738384, 16.426364], [4.015826, 3.461186, 17.213617], [5.667738, 1.179607, 17.732189], [3.994294, -0.973258, 18.535347], [5.658958, 4.168366, 19.340339], [4.004052, 1.934105, 20.031481], [5.663355, -0.261621, 20.750917], [4.116128, 6.234179, 0.387846], [5.769491, 4.045011, 1.123398], [4.117854, 1.81635, 1.825061], [5.766886, 6.95026, 2.602258], [4.110314, 4.787229, 3.462492], [5.763704, 2.528556, 3.98465], [4.11616, 0.244856, 4.720533], [5.698749, 2.78883, 15.158612], [3.998877, 0.51466, 15.190997], [5.735596, 5.737793, 13.820121], [4.03661, 3.466933, 13.162087], [5.728779, 1.222654, 12.622583], [4.082265, 6.395647, 11.706461], [5.73849, 4.152133, 10.978749], [4.08646, 1.911948, 10.288527], [5.737627, -0.321909, 9.500547], [4.095182, 4.865615, 8.634039], [5.741679, 2.605462, 8.127407], [4.089805, 0.318385, 7.358658], [5.752853, 5.516183, 6.038522], [4.102544, 3.190354, 6.050083], [9.059036, 5.645209, 16.483296], [7.317158, 3.451512, 17.21682], [9.037259, 1.242487, 17.760577], [7.334232, -0.967232, 18.538434], [9.014657, 4.139907, 19.316872], [7.323179, 1.93427, 20.032528], [8.955274, -0.272, 20.773234], [7.424864, 6.234196, 0.386247], [9.068074, 4.047533, 1.135345], [7.42193, 1.817704, 1.824568], [9.06761, 6.953158, 2.610559], [7.416654, 4.786509, 3.461609], [9.069276, 2.525715, 3.996719], [7.418273, 0.244525, 4.720441], [9.212026, 2.922019, 15.339533], [7.403704, 0.522007, 15.201569], [9.037033, 5.771496, 13.831433], [7.420967, 3.473049, 13.168029], [9.022089, 1.216503, 12.571497], [7.383732, 6.397177, 11.70046], [9.017748, 4.16641, 10.950503], [7.386684, 1.912641, 10.288431], [9.040777, -0.328656, 9.488236], [7.38971, 4.86674, 8.633118], [9.044514, 2.607517, 8.122421], [7.382844, 0.319038, 7.357977], [9.057567, 5.520348, 6.06111], [7.402059, 3.189993, 6.050604]]}}], "run_times": ["r²SCAN equation of state in the DFT code (1 atoms): 13 s on 16 vCPUs (Intel Xeon).", "vibrations with the learned potential PET-OMat (128 atoms): 99 s on 16 vCPUs (AMD EPYC).", "search for sites, and vibrations, with the learned potential PET-OMat, 4 runs (80 to 128 atoms): 134 to 217 s each on 16 vCPUs (AMD EPYC).", "r²SCAN relaxation, 5 runs (80 to 128 atoms): 41 to 1,415 s each on 16 vCPUs (AMD EPYC, Intel Xeon).", "search for the boundary's structure with the learned potential PET-OMat, 3 runs (80 to 108 atoms): 35 to 61 s each on 16 vCPUs (AMD EPYC).", "r²SCAN relaxation, 8 runs (80 to 109 atoms): 379 to 5,714 s each on 60 vCPUs (AMD EPYC, Intel Xeon)."]}